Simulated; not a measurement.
{"material": "P in W at 900 K", "family": "solutes at the grain boundaries of liners, plugs and other chip metals", "design": {"metal": "W", "solute": "P", "kelvin": 900}, "subject": "A solute's segregation to high-angle grain boundaries of a metal", "method": "The DFT code: r²SCAN with PAW at 420 eV and Gaussian smearing of 0.2 eV, extrapolated to none, with spin where the host is Co, and a starting spin on solutes that may keep one. One solute lies in a crystal of 96 to 128 atoms, or at one of three high-angle boundaries in a periodic bicrystal of 80 to 112. The learned potential PET-OMat (or PET-MAD, for Ti, and for O and F in Co, Mo and W) picks up to four sites at each, and DFT relaxes them. The boundaries' widths, the harmonic vibrations and the thermal expansion come from such a potential. White and Coghlan's isotherm combines the sites. Each energy is corrected, from DFT's stress, for the strain that the cell would release if the grain could swell or the boundary widen. The boundary's stiffness is the potential's.", "check_against_measurements": {"summary": "No usable free energy of one solute was found measured in any of these metals, so the checks are on others. On fourteen pairs in Cu, Ni, Al, Pt and Nb, the change between two solutes was 0.28 eV off, against 0.46 for predicting no change, and on ten in Fe it was 0.55 against 0.35, mostly since P and S were 1.1 and 0.7 eV too strong, with nearly every large change in the right direction. The measured values were about 0.6 of ours, so the error grows with the strength. Four pairs in hcp metals were checked, which is too few for a verdict. Ca and Y in Mg (−0.37 and −0.25 eV) were near the −0.32 and −0.27 that we derived from single boundaries' profiles (Mouhib 2024, whose own value from the peak is about −0.16, and Robson 2016). Co and Cr in Zr were too strong by 1.2 and 0.5 eV, against tracer diffusion's −0.07 and 0 (Corvalán Moya 2007), and the cause is unchecked. In an as-grown Ru film, which needn't be at equilibrium, one impurity that segregates in our calculation wasn't enriched at the boundaries (Wang and co-workers). Nothing checks the deepest site or the added volume, and the clean boundaries' energies, which the reports print, failed a check against hot metals, by threefold in W and Mo.", "properties": {"free energy of segregation to the boundaries": {"bar": "unchecked", "least_change_taken_as_resolved": "0.7 eV"}}, "failed": {"a clean boundary's energy": "an error in a change of 0.60 in the logarithm, against a bar of 0.30 and 0.50 for predicting no change"}}, "limits": "Three ordered boundaries stand for a polycrystal's. The sites fill independently, so solutes neither attract nor repel one another, beyond their own images 5 to 10 Å away. Whether the solute would dissolve or precipitate isn't tested. A site is set aside if the boundary rebuilds around it and stays so without the solute. In the small cell one grain can slide about 1 Å towards a solute. Such sites are kept, and their number is rough. A solute with no preference comes out near −0.05 eV, since the sites that are counted can make several monolayers. The boundaries in Ti, hcp Co and Au include twins or other boundaries of low energy, since some that are more general rebuild in the potential. r²SCAN in the DFT code gives hcp Co a fault of −75 mJ/m², against a measured 27 (Korner 1983), and magnetises Pd, which is held nonmagnetic here. The causes are unchecked. A solute with spin starts from one state in each cell, and no lower one is sought. In test cells of non-magnetic metals, of which only Cu's had a grain boundary, other starts lowered none by more than 0.13 eV, except Co in Au (0.7 eV). At the twist boundaries of Ti and hcp Co, the k-mesh lacks some of the cell's symmetry along its long axis, which the DFT code may warn of. The effect wasn't measured.", "values": [{"property": "volume that one dissolved atom adds", "value": -3.85, "unit": "Å³"}, {"property": "free energy of segregation to the boundaries", "value": -2.43, "unit": "eV"}, {"property": "segregation energy at the deepest site that was calculated", "value": -2.873, "unit": "eV"}], "free_energy_of_segregation_eV_by_kelvin": {"400": -2.652, "500": -2.609, "600": -2.565, "700": -2.52, "800": -2.474, "900": -2.43}, "report": "W is bcc here, with a = 3.169 Å and a bulk modulus of 320 GPa.\nIn the grain, P (in place of one W, 14 neighbours at 2.74–3.17 Å and the next at 4.47) changes the volume by -3.85 Å³, or -24% of one W atom's. The learned potential PET-OMat relaxed that cell, and r²SCAN relaxed it further.\nThe energy to move one P from the grain to each site, without vibrations, so that a negative one attracts it. The learned potential PET-OMat picked and first relaxed these sites, and r²SCAN in the DFT code relaxed them further wherever its forces asked for that. A site's number names a place in that clean boundary, and is the same for every solute in this metal. Its count can take in other sites that are nearly alike.\n  Σ3(111) tilt, clean 2.58 J/m² at 0 K:\n    -2.79 eV, counted as 5.7 sites/nm² (interstitial, 11 neighbours at 2.24–2.90 Å and the next at 3.94)\n    -2.23 eV, counted as 5.7 sites/nm² (interstitial, 11 neighbours at 2.24–3.00 Å and the next at 3.87)\n    -2.13 eV, counted as 11.5 sites/nm² (in place of one W, 0.1 Å from site 1, with like sites only 2.49 Å apart, 11 neighbours at 2.38–3.00 Å and the next at 4.20)\n  Σ5(310) tilt, clean 2.38 J/m² at 0 K:\n    -2.87 eV, counted as 6.3 sites/nm² (interstitial, 8 neighbours at 2.35–2.52 Å and the next at 3.25)\n  Σ5(210) tilt, clean 2.93 J/m² at 0 K:\n    -2.42 eV, counted as 4.5 sites/nm² (in place of one W, 0.4 Å from site 1, 6 neighbours at 2.57–2.62 Å and the next at 2.98)\n    -2.28 eV, counted as 4.5 sites/nm² (interstitial, 9 neighbours at 2.23–3.03 Å and the next at 3.43)\n    -2.28 eV, counted as 4.5 sites/nm² (in place of one W, 0.4 Å from site 2, 12 neighbours at 2.47–3.33 Å and the next at 4.18)\n    -2.17 eV, counted as 4.5 sites/nm² (in place of one W, 0.4 Å from site 4, 12 neighbours at 2.52–3.42 Å and the next at 4.08)\n    Sites set aside, since the metal stayed rebuilt in the potential once the solute was gone: 7.\nTo the three boundaries together, at 900 K and a quarter of a monolayer, the free energy of segregation is -2.43 eV. It would be -2.60 without the vibrations and thermal expansion, which are the learned potential's, on the structures that it relaxed.", "cells": [{"cell": "clean grain", "k_mesh": [6, 6, 6], "energy_eV": -1330853.9643856292, "stress_GPa": [[0.0317, 0.0, -0.0], [0.0, 0.0317, 0.0], [-0.0, 0.0, 0.0317]], "total_site_moment_bohr_magnetons": 0.0, "start_made_by": "the ideal lattice", "start_angstrom": {"symbols": ["W", "W", "W", "W", "W", "W", "W", "W", "W", "W", "W", "W", "W", "W", "W", "W", "W", "W", "W", "W", "W", "W", "W", "W", "W", "W", "W", "W", "W", "W", "W", "W", "W", "W", "W", "W", "W", "W", "W", "W", "W", "W", "W", "W", "W", "W", "W", "W", "W", "W", "W", "W", "W", "W", "W", "W", "W", "W", "W", "W", "W", "W", "W", "W", "W", "W", "W", "W", "W", "W", "W", "W", "W", "W", "W", "W", "W", "W", "W", "W", "W", "W", "W", "W", "W", "W", "W", "W", "W", "W", "W", "W", "W", "W", "W", "W", "W", "W", "W", "W", "W", "W", "W", "W", "W", "W", "W", "W", "W", "W", "W", "W", "W", "W", "W", "W", "W", "W", "W", "W", "W", "W", "W", "W", "W", "W", "W", "W"], "cell": [[12.6752, 0.0, 0.0], [0.0, 12.6752, 0.0], [0.0, 0.0, 12.6752]], "positions": [[0.0, 0.0, 0.0], [1.5844, 1.5844, 1.5844], [0.0, 0.0, 3.1688], [1.5844, 1.5844, 4.7532], [0.0, 0.0, 6.3376], [1.5844, 1.5844, 7.922], [0.0, 0.0, 9.5064], [1.5844, 1.5844, 11.0908], [0.0, 3.1688, 0.0], [1.5844, 4.7532, 1.5844], [0.0, 3.1688, 3.1688], [1.5844, 4.7532, 4.7532], [0.0, 3.1688, 6.3376], [1.5844, 4.7532, 7.922], [0.0, 3.1688, 9.5064], [1.5844, 4.7532, 11.0908], [0.0, 6.3376, 0.0], [1.5844, 7.922, 1.5844], [0.0, 6.3376, 3.1688], [1.5844, 7.922, 4.7532], [0.0, 6.3376, 6.3376], [1.5844, 7.922, 7.922], [0.0, 6.3376, 9.5064], [1.5844, 7.922, 11.0908], [0.0, 9.5064, 0.0], [1.5844, 11.0908, 1.5844], [0.0, 9.5064, 3.1688], [1.5844, 11.0908, 4.7532], [0.0, 9.5064, 6.3376], [1.5844, 11.0908, 7.922], [0.0, 9.5064, 9.5064], [1.5844, 11.0908, 11.0908], [3.1688, 0.0, 0.0], [4.7532, 1.5844, 1.5844], [3.1688, 0.0, 3.1688], [4.7532, 1.5844, 4.7532], [3.1688, 0.0, 6.3376], [4.7532, 1.5844, 7.922], [3.1688, 0.0, 9.5064], [4.7532, 1.5844, 11.0908], [3.1688, 3.1688, 0.0], [4.7532, 4.7532, 1.5844], [3.1688, 3.1688, 3.1688], [4.7532, 4.7532, 4.7532], [3.1688, 3.1688, 6.3376], [4.7532, 4.7532, 7.922], [3.1688, 3.1688, 9.5064], [4.7532, 4.7532, 11.0908], [3.1688, 6.3376, 0.0], [4.7532, 7.922, 1.5844], [3.1688, 6.3376, 3.1688], [4.7532, 7.922, 4.7532], [3.1688, 6.3376, 6.3376], [4.7532, 7.922, 7.922], [3.1688, 6.3376, 9.5064], [4.7532, 7.922, 11.0908], [3.1688, 9.5064, 0.0], [4.7532, 11.0908, 1.5844], [3.1688, 9.5064, 3.1688], [4.7532, 11.0908, 4.7532], [3.1688, 9.5064, 6.3376], [4.7532, 11.0908, 7.922], [3.1688, 9.5064, 9.5064], [4.7532, 11.0908, 11.0908], [6.3376, 0.0, 0.0], [7.922, 1.5844, 1.5844], [6.3376, 0.0, 3.1688], [7.922, 1.5844, 4.7532], [6.3376, 0.0, 6.3376], [7.922, 1.5844, 7.922], [6.3376, 0.0, 9.5064], [7.922, 1.5844, 11.0908], [6.3376, 3.1688, 0.0], [7.922, 4.7532, 1.5844], [6.3376, 3.1688, 3.1688], [7.922, 4.7532, 4.7532], [6.3376, 3.1688, 6.3376], [7.922, 4.7532, 7.922], [6.3376, 3.1688, 9.5064], [7.922, 4.7532, 11.0908], [6.3376, 6.3376, 0.0], [7.922, 7.922, 1.5844], [6.3376, 6.3376, 3.1688], [7.922, 7.922, 4.7532], [6.3376, 6.3376, 6.3376], [7.922, 7.922, 7.922], [6.3376, 6.3376, 9.5064], [7.922, 7.922, 11.0908], [6.3376, 9.5064, 0.0], [7.922, 11.0908, 1.5844], [6.3376, 9.5064, 3.1688], [7.922, 11.0908, 4.7532], [6.3376, 9.5064, 6.3376], [7.922, 11.0908, 7.922], [6.3376, 9.5064, 9.5064], [7.922, 11.0908, 11.0908], [9.5064, 0.0, 0.0], [11.0908, 1.5844, 1.5844], [9.5064, 0.0, 3.1688], [11.0908, 1.5844, 4.7532], [9.5064, 0.0, 6.3376], [11.0908, 1.5844, 7.922], [9.5064, 0.0, 9.5064], [11.0908, 1.5844, 11.0908], [9.5064, 3.1688, 0.0], [11.0908, 4.7532, 1.5844], [9.5064, 3.1688, 3.1688], [11.0908, 4.7532, 4.7532], [9.5064, 3.1688, 6.3376], [11.0908, 4.7532, 7.922], [9.5064, 3.1688, 9.5064], [11.0908, 4.7532, 11.0908], [9.5064, 6.3376, 0.0], [11.0908, 7.922, 1.5844], [9.5064, 6.3376, 3.1688], [11.0908, 7.922, 4.7532], [9.5064, 6.3376, 6.3376], [11.0908, 7.922, 7.922], [9.5064, 6.3376, 9.5064], [11.0908, 7.922, 11.0908], [9.5064, 9.5064, 0.0], [11.0908, 11.0908, 1.5844], [9.5064, 9.5064, 3.1688], [11.0908, 11.0908, 4.7532], [9.5064, 9.5064, 6.3376], [11.0908, 11.0908, 7.922], [9.5064, 9.5064, 9.5064], [11.0908, 11.0908, 11.0908]]}, "relaxed_by_dft_angstrom": {"symbols": ["W", "W", "W", "W", "W", "W", "W", "W", "W", "W", "W", "W", "W", "W", "W", "W", "W", "W", "W", "W", "W", "W", "W", "W", "W", "W", "W", "W", "W", "W", "W", "W", "W", "W", "W", "W", "W", "W", "W", "W", "W", "W", "W", "W", "W", "W", "W", "W", "W", "W", "W", "W", "W", "W", "W", "W", "W", "W", "W", "W", "W", "W", "W", "W", "W", "W", "W", "W", "W", "W", "W", "W", "W", "W", "W", "W", "W", "W", "W", "W", "W", "W", "W", "W", "W", "W", "W", "W", "W", "W", "W", "W", "W", "W", "W", "W", "W", "W", "W", "W", "W", "W", "W", "W", "W", "W", "W", "W", "W", "W", "W", "W", "W", "W", "W", "W", "W", "W", "W", "W", "W", "W", "W", "W", "W", "W", "W", "W"], "cell": [[12.6752, 0.0, 0.0], [0.0, 12.6752, 0.0], [0.0, 0.0, 12.6752]], "positions": [[-0.0, -0.0, -0.0], [1.5844, 1.5844, 1.5844], [-0.0, -0.0, 3.1688], [1.5844, 1.5844, 4.7532], [-0.0, -0.0, 6.3376], [1.5844, 1.5844, 7.922], [-0.0, -0.0, 9.5064], [1.5844, 1.5844, 11.0908], [-0.0, 3.1688, -0.0], [1.5844, 4.7532, 1.5844], [-0.0, 3.1688, 3.1688], [1.5844, 4.7532, 4.7532], [-0.0, 3.1688, 6.3376], [1.5844, 4.7532, 7.922], [-0.0, 3.1688, 9.5064], [1.5844, 4.7532, 11.0908], [-0.0, 6.3376, -0.0], [1.5844, 7.922, 1.5844], [-0.0, 6.3376, 3.1688], [1.5844, 7.922, 4.7532], [-0.0, 6.3376, 6.3376], [1.5844, 7.922, 7.922], [-0.0, 6.3376, 9.5064], [1.5844, 7.922, 11.0908], [-0.0, 9.5064, -0.0], [1.5844, 11.0908, 1.5844], [-0.0, 9.5064, 3.1688], [1.5844, 11.0908, 4.7532], [-0.0, 9.5064, 6.3376], [1.5844, 11.0908, 7.922], [-0.0, 9.5064, 9.5064], [1.5844, 11.0908, 11.0908], [3.1688, -0.0, -0.0], [4.7532, 1.5844, 1.5844], [3.1688, -0.0, 3.1688], [4.7532, 1.5844, 4.7532], [3.1688, -0.0, 6.3376], [4.7532, 1.5844, 7.922], [3.1688, -0.0, 9.5064], [4.7532, 1.5844, 11.0908], [3.1688, 3.1688, -0.0], [4.7532, 4.7532, 1.5844], [3.1688, 3.1688, 3.1688], [4.7532, 4.7532, 4.7532], [3.1688, 3.1688, 6.3376], [4.7532, 4.7532, 7.922], [3.1688, 3.1688, 9.5064], [4.7532, 4.7532, 11.0908], [3.1688, 6.3376, -0.0], [4.7532, 7.922, 1.5844], [3.1688, 6.3376, 3.1688], [4.7532, 7.922, 4.7532], [3.1688, 6.3376, 6.3376], [4.7532, 7.922, 7.922], [3.1688, 6.3376, 9.5064], [4.7532, 7.922, 11.0908], [3.1688, 9.5064, -0.0], [4.7532, 11.0908, 1.5844], [3.1688, 9.5064, 3.1688], [4.7532, 11.0908, 4.7532], [3.1688, 9.5064, 6.3376], [4.7532, 11.0908, 7.922], [3.1688, 9.5064, 9.5064], [4.7532, 11.0908, 11.0908], [6.3376, -0.0, -0.0], [7.922, 1.5844, 1.5844], [6.3376, -0.0, 3.1688], [7.922, 1.5844, 4.7532], [6.3376, -0.0, 6.3376], [7.922, 1.5844, 7.922], [6.3376, -0.0, 9.5064], [7.922, 1.5844, 11.0908], [6.3376, 3.1688, -0.0], [7.922, 4.7532, 1.5844], [6.3376, 3.1688, 3.1688], [7.922, 4.7532, 4.7532], [6.3376, 3.1688, 6.3376], [7.922, 4.7532, 7.922], [6.3376, 3.1688, 9.5064], [7.922, 4.7532, 11.0908], [6.3376, 6.3376, -0.0], [7.922, 7.922, 1.5844], [6.3376, 6.3376, 3.1688], [7.922, 7.922, 4.7532], [6.3376, 6.3376, 6.3376], [7.922, 7.922, 7.922], [6.3376, 6.3376, 9.5064], [7.922, 7.922, 11.0908], [6.3376, 9.5064, -0.0], [7.922, 11.0908, 1.5844], [6.3376, 9.5064, 3.1688], [7.922, 11.0908, 4.7532], [6.3376, 9.5064, 6.3376], [7.922, 11.0908, 7.922], [6.3376, 9.5064, 9.5064], [7.922, 11.0908, 11.0908], [9.5064, -0.0, -0.0], [11.0908, 1.5844, 1.5844], [9.5064, -0.0, 3.1688], [11.0908, 1.5844, 4.7532], [9.5064, -0.0, 6.3376], [11.0908, 1.5844, 7.922], [9.5064, -0.0, 9.5064], [11.0908, 1.5844, 11.0908], [9.5064, 3.1688, -0.0], [11.0908, 4.7532, 1.5844], [9.5064, 3.1688, 3.1688], [11.0908, 4.7532, 4.7532], [9.5064, 3.1688, 6.3376], [11.0908, 4.7532, 7.922], [9.5064, 3.1688, 9.5064], [11.0908, 4.7532, 11.0908], [9.5064, 6.3376, -0.0], [11.0908, 7.922, 1.5844], [9.5064, 6.3376, 3.1688], [11.0908, 7.922, 4.7532], [9.5064, 6.3376, 6.3376], [11.0908, 7.922, 7.922], [9.5064, 6.3376, 9.5064], [11.0908, 7.922, 11.0908], [9.5064, 9.5064, -0.0], [11.0908, 11.0908, 1.5844], [9.5064, 9.5064, 3.1688], [11.0908, 11.0908, 4.7532], [9.5064, 9.5064, 6.3376], [11.0908, 11.0908, 7.922], [9.5064, 9.5064, 9.5064], [11.0908, 11.0908, 11.0908]]}}, {"cell": "grain with one P", "site": "in place of one W, 14 neighbours at 2.74–3.17 Å and the next at 4.47", "energy_from_the_grain_eV": 0.0, "k_mesh": [6, 6, 6], "energy_eV": -1321214.5024732163, "stress_GPa": [[0.6363, -0.0, -0.0], [-0.0, 0.6363, -0.0], [-0.0, -0.0, 0.6363]], "total_site_moment_bohr_magnetons": 0.0, "start_made_by": "relaxation in the learned potential PET-OMat", "start_angstrom": {"symbols": ["P", "W", "W", "W", "W", "W", "W", "W", "W", "W", "W", "W", "W", "W", "W", "W", "W", "W", "W", "W", "W", "W", "W", "W", "W", "W", "W", "W", "W", "W", "W", "W", "W", "W", "W", "W", "W", "W", "W", "W", "W", "W", "W", "W", "W", "W", "W", "W", "W", "W", "W", "W", "W", "W", "W", "W", "W", "W", "W", "W", "W", "W", "W", "W", "W", "W", "W", "W", "W", "W", "W", "W", "W", "W", "W", "W", "W", "W", "W", "W", "W", "W", "W", "W", "W", "W", "W", "W", "W", "W", "W", "W", "W", "W", "W", "W", "W", "W", "W", "W", "W", "W", "W", "W", "W", "W", "W", "W", "W", "W", "W", "W", "W", "W", "W", "W", "W", "W", "W", "W", "W", "W", "W", "W", "W", "W", "W", "W"], "cell": [[12.6752, 0.0, 0.0], [0.0, 12.6752, 0.0], [0.0, 0.0, 12.6752]], "positions": [[0.000457, 0.001355, 0.004553], [1.574754, 1.575653, 1.57885], [0.000457, 0.001355, 3.169007], [1.585046, 1.585944, 4.758442], [0.000457, 0.001355, 6.342153], [1.585046, 1.585944, 7.925864], [0.000457, 0.001355, 9.515299], [1.574754, 1.575653, 11.105456], [0.000457, 3.165809, 0.004553], [1.585046, 4.755244, 1.589141], [0.000457, 3.163754, 3.166952], [1.583888, 4.752602, 4.7558], [0.000457, 3.169253, 6.342153], [1.583888, 4.752602, 7.928506], [0.000457, 3.163754, 9.517354], [1.585046, 4.755244, 11.095164], [0.000457, 6.338955, 0.004553], [1.585046, 7.922666, 1.589141], [0.000457, 6.338955, 3.172451], [1.583888, 7.925308, 4.7558], [0.000457, 6.338955, 6.342153], [1.583888, 7.925308, 7.928506], [0.000457, 6.338955, 9.511855], [1.585046, 7.922666, 11.095164], [0.000457, 9.512101, 0.004553], [1.574754, 11.102258, 1.57885], [0.000457, 9.514157, 3.166952], [1.585046, 11.091967, 4.758442], [0.000457, 9.508657, 6.342153], [1.585046, 11.091967, 7.925864], [0.000457, 9.514157, 9.517354], [1.574754, 11.102258, 11.105456], [3.164911, 0.001355, 0.004553], [4.754346, 1.585944, 1.589141], [3.162856, 0.001355, 3.166952], [4.751704, 1.584786, 4.7558], [3.168355, 0.001355, 6.342153], [4.751704, 1.584786, 7.928506], [3.162856, 0.001355, 9.517354], [4.754346, 1.585944, 11.095164], [3.162856, 3.163754, 0.004553], [4.751704, 4.752602, 1.587983], [3.162408, 3.163306, 3.166504], [4.753416, 4.754314, 4.757511], [3.168278, 3.169176, 6.342153], [4.753416, 4.754314, 7.926794], [3.162408, 3.163306, 9.517802], [4.751704, 4.752602, 11.096322], [3.168355, 6.338955, 0.004553], [4.751704, 7.925308, 1.587983], [3.168278, 6.338955, 3.172373], [4.753416, 7.923597, 4.757511], [3.169144, 6.338955, 6.342153], [4.753416, 7.923597, 7.926794], [3.168278, 6.338955, 9.511932], [4.751704, 7.925308, 11.096322], [3.162856, 9.514157, 0.004553], [4.754346, 11.091967, 1.589141], [3.162408, 9.514604, 3.166504], [4.751704, 11.093125, 4.7558], [3.168278, 9.508735, 6.342153], [4.751704, 11.093125, 7.928506], [3.162408, 9.514604, 9.517802], [4.754346, 11.091967, 11.095164], [6.338057, 0.001355, 0.004553], [7.921768, 1.585944, 1.589141], [6.338057, 0.001355, 3.172451], [7.92441, 1.584786, 4.7558], [6.338057, 0.001355, 6.342153], [7.92441, 1.584786, 7.928506], [6.338057, 0.001355, 9.511855], [7.921768, 1.585944, 11.095164], [6.338057, 3.169253, 0.004553], [7.92441, 4.752602, 1.587983], [6.338057, 3.169176, 3.172373], [7.922699, 4.754314, 4.757511], [6.338057, 3.170042, 6.342153], [7.922699, 4.754314, 7.926794], [6.338057, 3.169176, 9.511932], [7.92441, 4.752602, 11.096322], [6.338057, 6.338955, 0.004553], [7.92441, 7.925308, 1.587983], [6.338057, 6.338955, 3.17324], [7.922699, 7.923597, 4.757511], [6.338057, 6.338955, 6.342153], [7.922699, 7.923597, 7.926794], [6.338057, 6.338955, 9.511066], [7.92441, 7.925308, 11.096322], [6.338057, 9.508657, 0.004553], [7.921768, 11.091967, 1.589141], [6.338057, 9.508735, 3.172373], [7.92441, 11.093125, 4.7558], [6.338057, 9.507868, 6.342153], [7.92441, 11.093125, 7.928506], [6.338057, 9.508735, 9.511932], [7.921768, 11.091967, 11.095164], [9.511203, 0.001355, 0.004553], [11.10136, 1.575653, 1.57885], [9.513258, 0.001355, 3.166952], [11.091069, 1.585944, 4.758442], [9.507759, 0.001355, 6.342153], [11.091069, 1.585944, 7.925864], [9.513258, 0.001355, 9.517354], [11.10136, 1.575653, 11.105456], [9.513258, 3.163754, 0.004553], [11.091069, 4.755244, 1.589141], [9.513706, 3.163306, 3.166504], [11.092227, 4.752602, 4.7558], [9.507837, 3.169176, 6.342153], [11.092227, 4.752602, 7.928506], [9.513706, 3.163306, 9.517802], [11.091069, 4.755244, 11.095164], [9.507759, 6.338955, 0.004553], [11.091069, 7.922666, 1.589141], [9.507837, 6.338955, 3.172373], [11.092227, 7.925308, 4.7558], [9.50697, 6.338955, 6.342153], [11.092227, 7.925308, 7.928506], [9.507837, 6.338955, 9.511932], [11.091069, 7.922666, 11.095164], [9.513258, 9.514157, 0.004553], [11.10136, 11.102258, 1.57885], [9.513706, 9.514604, 3.166504], [11.091069, 11.091967, 4.758442], [9.507837, 9.508735, 6.342153], [11.091069, 11.091967, 7.925864], [9.513706, 9.514604, 9.517802], [11.10136, 11.102258, 11.105456]]}, "relaxed_by_dft_angstrom": {"symbols": ["P", "W", "W", "W", "W", "W", "W", "W", "W", "W", "W", "W", "W", "W", "W", "W", "W", "W", "W", "W", "W", "W", "W", "W", "W", "W", "W", "W", "W", "W", "W", "W", "W", "W", "W", "W", "W", "W", "W", "W", "W", "W", "W", "W", "W", "W", "W", "W", "W", "W", "W", "W", "W", "W", "W", "W", "W", "W", "W", "W", "W", "W", "W", "W", "W", "W", "W", "W", "W", "W", "W", "W", "W", "W", "W", "W", "W", "W", "W", "W", "W", "W", "W", "W", "W", "W", "W", "W", "W", "W", "W", "W", "W", "W", "W", "W", "W", "W", "W", "W", "W", "W", "W", "W", "W", "W", "W", "W", "W", "W", "W", "W", "W", "W", "W", "W", "W", "W", "W", "W", "W", "W", "W", "W", "W", "W", "W", "W"], "cell": [[12.6752, 0.0, 0.0], [0.0, 12.6752, 0.0], [0.0, 0.0, 12.6752]], "positions": [[0.000457, 0.001355, 0.004553], [1.580383, 1.581281, 1.584479], [0.000457, 0.001355, 3.176676], [1.584928, 1.585826, 4.761498], [0.000457, 0.001355, 6.342153], [1.584928, 1.585826, 7.922808], [0.000457, 0.001355, 9.50763], [1.580383, 1.581281, 11.099827], [0.000457, 3.173478, 0.004553], [1.584928, 4.7583, 1.589023], [0.000457, 3.163781, 3.166978], [1.583979, 4.752334, 4.755531], [0.000457, 3.171884, 6.342153], [1.583979, 4.752334, 7.928774], [0.000457, 3.163781, 9.517327], [1.584928, 4.7583, 11.095282], [0.000457, 6.338955, 0.004553], [1.584928, 7.91961, 1.589023], [0.000457, 6.338955, 3.175081], [1.583979, 7.925577, 4.755531], [0.000457, 6.338955, 6.342153], [1.583979, 7.925577, 7.928774], [0.000457, 6.338955, 9.509225], [1.584928, 7.91961, 11.095282], [0.000457, 9.504432, 0.004553], [1.580383, 11.096629, 1.584479], [0.000457, 9.51413, 3.166978], [1.584928, 11.092085, 4.761498], [0.000457, 9.506027, 6.342153], [1.584928, 11.092085, 7.922808], [0.000457, 9.51413, 9.517327], [1.580383, 11.096629, 11.099827], [3.17258, 0.001355, 0.004553], [4.757402, 1.585826, 1.589023], [3.162883, 0.001355, 3.166978], [4.751436, 1.584877, 4.755531], [3.170985, 0.001355, 6.342153], [4.751436, 1.584877, 7.928774], [3.162883, 0.001355, 9.517327], [4.757402, 1.585826, 11.095282], [3.162883, 3.163781, 0.004553], [4.751436, 4.752334, 1.588074], [3.162403, 3.163301, 3.166499], [4.753519, 4.754417, 4.757615], [3.169095, 3.169993, 6.342153], [4.753519, 4.754417, 7.926691], [3.162403, 3.163301, 9.517807], [4.751436, 4.752334, 11.096231], [3.170985, 6.338955, 0.004553], [4.751436, 7.925577, 1.588074], [3.169095, 6.338955, 3.173191], [4.753519, 7.923493, 4.757615], [3.171556, 6.338955, 6.342153], [4.753519, 7.923493, 7.926691], [3.169095, 6.338955, 9.511115], [4.751436, 7.925577, 11.096231], [3.162883, 9.51413, 0.004553], [4.757402, 11.092085, 1.589023], [3.162403, 9.514609, 3.166499], [4.751436, 11.093034, 4.755531], [3.169095, 9.507918, 6.342153], [4.751436, 11.093034, 7.928774], [3.162403, 9.514609, 9.517807], [4.757402, 11.092085, 11.095282], [6.338057, 0.001355, 0.004553], [7.918712, 1.585826, 1.589023], [6.338057, 0.001355, 3.175081], [7.924679, 1.584877, 4.755531], [6.338057, 0.001355, 6.342153], [7.924679, 1.584877, 7.928774], [6.338057, 0.001355, 9.509225], [7.918712, 1.585826, 11.095282], [6.338057, 3.171884, 0.004553], [7.924679, 4.752334, 1.588074], [6.338057, 3.169993, 3.173191], [7.922595, 4.754417, 4.757615], [6.338057, 3.172454, 6.342153], [7.922595, 4.754417, 7.926691], [6.338057, 3.169993, 9.511115], [7.924679, 4.752334, 11.096231], [6.338057, 6.338955, 0.004553], [7.924679, 7.925577, 1.588074], [6.338057, 6.338955, 3.175651], [7.922595, 7.923493, 4.757615], [6.338057, 6.338955, 6.342153], [7.922595, 7.923493, 7.926691], [6.338057, 6.338955, 9.508654], [7.924679, 7.925577, 11.096231], [6.338057, 9.506027, 0.004553], [7.918712, 11.092085, 1.589023], [6.338057, 9.507918, 3.173191], [7.924679, 11.093034, 4.755531], [6.338057, 9.505457, 6.342153], [7.924679, 11.093034, 7.928774], [6.338057, 9.507918, 9.511115], [7.918712, 11.092085, 11.095282], [9.503534, 0.001355, 0.004553], [11.095731, 1.581281, 1.584479], [9.513232, 0.001355, 3.166978], [11.091187, 1.585826, 4.761498], [9.505129, 0.001355, 6.342153], [11.091187, 1.585826, 7.922808], [9.513232, 0.001355, 9.517327], [11.095731, 1.581281, 11.099827], [9.513232, 3.163781, 0.004553], [11.091187, 4.7583, 1.589023], [9.513711, 3.163301, 3.166499], [11.092136, 4.752334, 4.755531], [9.507019, 3.169993, 6.342153], [11.092136, 4.752334, 7.928774], [9.513711, 3.163301, 9.517807], [11.091187, 4.7583, 11.095282], [9.505129, 6.338955, 0.004553], [11.091187, 7.91961, 1.589023], [9.507019, 6.338955, 3.173191], [11.092136, 7.925577, 4.755531], [9.504559, 6.338955, 6.342153], [11.092136, 7.925577, 7.928774], [9.507019, 6.338955, 9.511115], [11.091187, 7.91961, 11.095282], [9.513232, 9.51413, 0.004553], [11.095731, 11.096629, 1.584479], [9.513711, 9.514609, 3.166499], [11.091187, 11.092085, 4.761498], [9.507019, 9.507918, 6.342153], [11.091187, 11.092085, 7.922808], [9.513711, 9.514609, 9.517807], [11.095731, 11.096629, 11.099827]]}}, {"cell": "clean Σ3(111) tilt boundary", "k_mesh": [5, 5, 2], "energy_eV": -998118.0298213629, "stress_GPa": [[3.2011, 0.0045, -0.0], [0.0045, 3.2063, 0.0], [-0.0, 0.0, 0.6049]], "total_site_moment_bohr_magnetons": 0.0, "start_made_by": "relaxation in the learned potential PET-OMat", "start_angstrom": {"symbols": ["W", "W", "W", "W", "W", "W", "W", "W", "W", "W", "W", "W", "W", "W", "W", "W", "W", "W", "W", "W", "W", "W", "W", "W", "W", "W", "W", "W", "W", "W", "W", "W", "W", "W", "W", "W", "W", "W", "W", "W", "W", "W", "W", "W", "W", "W", "W", "W", "W", "W", "W", "W", "W", "W", "W", "W", "W", "W", "W", "W", "W", "W", "W", "W", "W", "W", "W", "W", "W", "W", "W", "W", "W", "W", "W", "W", "W", "W", "W", "W", "W", "W", "W", "W", "W", "W", "W", "W", "W", "W", "W", "W", "W", "W", "W", "W"], "cell": [[8.96272, -0.0, -0.0], [4.48136, 7.761943, -0.0], [-2.24068, 1.293657, 22.683283]], "positions": [[3.373783, 1.951391, 17.48035], [5.614534, 3.245007, 18.725477], [7.855053, 4.538757, 19.48855], [3.374066, 1.951228, 20.377689], [5.614447, 3.245057, 21.345914], [7.854928, 4.538829, 22.229298], [1.132801, 0.657908, 0.478503], [3.373283, 1.95168, 1.361887], [5.613664, 3.245509, 2.330112], [1.132676, 0.65798, 3.219251], [3.373195, 1.95173, 3.982324], [5.613946, 3.245346, 5.227451], [5.614208, 3.245195, 16.236951], [3.373164, 4.539063, 15.473301], [3.37325, 1.951699, 14.583852], [5.613972, 3.245331, 13.614098], [3.37338, 4.538938, 12.741907], [3.373524, 1.95154, 11.819066], [5.614205, 3.245197, 10.888735], [1.132989, 0.657799, 9.965894], [3.373757, 1.951406, 9.093703], [5.614479, 3.245039, 8.123949], [1.133206, 0.657674, 7.2345], [3.373521, 1.951542, 6.47085], [5.614463, 5.832362, 17.48035], [7.855214, 7.125979, 18.725477], [10.095733, 8.419729, 19.48855], [5.614745, 5.832199, 20.377689], [7.855127, 7.126029, 21.345914], [10.095608, 8.419801, 22.229298], [3.373481, 4.538879, 0.478503], [5.613963, 5.832651, 1.361887], [7.854344, 7.126481, 2.330112], [3.373356, 4.538952, 3.219251], [5.613875, 5.832702, 3.982324], [7.854626, 7.126318, 5.227451], [7.854888, 7.126167, 16.236951], [5.613844, 8.420034, 15.473301], [5.61393, 5.83267, 14.583852], [7.854652, 7.126303, 13.614098], [5.61406, 8.419909, 12.741907], [5.614204, 5.832512, 11.819066], [7.854885, 7.126169, 10.888735], [3.373669, 4.538771, 9.965894], [5.614437, 5.832377, 9.093703], [7.855159, 7.12601, 8.123949], [3.373886, 4.538646, 7.2345], [5.614201, 5.832514, 6.47085], [-1.107577, 1.951391, 17.48035], [1.133174, 3.245007, 18.725477], [3.373693, 4.538757, 19.48855], [-1.107294, 1.951228, 20.377689], [1.133087, 3.245057, 21.345914], [3.373568, 4.538829, 22.229298], [5.614161, 0.657908, 0.478503], [7.854642, 1.95168, 1.361887], [10.095024, 3.245509, 2.330112], [5.614036, 0.65798, 3.219251], [7.854555, 1.95173, 3.982324], [10.095306, 3.245346, 5.227451], [1.132848, 3.245195, 16.236951], [7.854524, 4.539063, 15.473301], [7.85461, 1.951699, 14.583852], [1.132612, 3.245331, 13.614098], [7.85474, 4.538938, 12.741907], [7.854884, 1.95154, 11.819066], [1.132845, 3.245197, 10.888735], [5.614349, 0.657799, 9.965894], [7.855117, 1.951406, 9.093703], [1.133119, 3.245039, 8.123949], [5.614566, 0.657674, 7.2345], [7.854881, 1.951542, 6.47085], [1.133103, 5.832362, 17.48035], [3.373854, 7.125979, 18.725477], [5.614373, 8.419729, 19.48855], [1.133386, 5.832199, 20.377689], [3.373767, 7.126029, 21.345914], [5.614248, 8.419801, 22.229298], [7.854841, 4.538879, 0.478503], [10.095322, 5.832651, 1.361887], [12.335704, 7.126481, 2.330112], [7.854716, 4.538952, 3.219251], [10.095235, 5.832702, 3.982324], [12.335986, 7.126318, 5.227451], [3.373528, 7.126167, 16.236951], [10.095204, 8.420034, 15.473301], [10.09529, 5.83267, 14.583852], [3.373292, 7.126303, 13.614098], [10.09542, 8.419909, 12.741907], [10.095564, 5.832512, 11.819066], [3.373525, 7.126169, 10.888735], [7.855029, 4.538771, 9.965894], [10.095797, 5.832377, 9.093703], [3.373799, 7.12601, 8.123949], [7.855245, 4.538646, 7.2345], [10.095561, 5.832514, 6.47085]]}, "relaxed_by_dft_angstrom": {"symbols": ["W", "W", "W", "W", "W", "W", "W", "W", "W", "W", "W", "W", "W", "W", "W", "W", "W", "W", "W", "W", "W", "W", "W", "W", "W", "W", "W", "W", "W", "W", "W", "W", "W", "W", "W", "W", "W", "W", "W", "W", "W", "W", "W", "W", "W", "W", "W", "W", "W", "W", "W", "W", "W", "W", "W", "W", "W", "W", "W", "W", "W", "W", "W", "W", "W", "W", "W", "W", "W", "W", "W", "W", "W", "W", "W", "W", "W", "W", "W", "W", "W", "W", "W", "W", "W", "W", "W", "W", "W", "W", "W", "W", "W", "W", "W", "W"], "cell": [[8.96272, 0.0, 0.0], [4.48136, 7.761943, 0.0], [-2.24068, 1.293657, 22.683283]], "positions": [[3.37345, 1.951583, 17.48807], [5.614173, 3.245215, 18.728719], [7.8549, 4.538845, 19.471028], [3.373553, 1.951524, 20.388191], [5.614162, 3.245222, 21.335154], [7.854886, 4.538853, 22.244527], [1.132843, 0.657884, 0.463274], [3.373567, 1.951516, 1.372647], [5.614177, 3.245213, 2.31961], [1.132829, 0.657892, 3.236773], [3.373556, 1.951522, 3.979082], [5.61428, 3.245154, 5.219731], [5.614155, 3.245226, 16.237531], [3.373458, 4.538893, 15.479676], [3.373469, 1.951572, 14.577424], [5.614112, 3.245251, 13.626086], [3.373487, 4.538876, 12.730171], [3.373558, 1.951521, 11.828872], [5.614171, 3.245217, 10.878929], [1.132883, 0.657861, 9.97763], [3.373617, 1.951486, 9.081715], [5.614261, 3.245165, 8.130377], [1.132911, 0.657844, 7.228125], [3.373575, 1.951511, 6.47027], [5.61413, 5.832555, 17.48807], [7.854853, 7.126187, 18.728719], [10.09558, 8.419817, 19.471028], [5.614233, 5.832495, 20.388191], [7.854842, 7.126193, 21.335154], [10.095566, 8.419825, 22.244527], [3.373523, 4.538855, 0.463274], [5.614247, 5.832487, 1.372647], [7.854857, 7.126185, 2.31961], [3.373509, 4.538863, 3.236773], [5.614236, 5.832494, 3.979082], [7.85496, 7.126125, 5.219731], [7.854835, 7.126198, 16.237531], [5.614138, 8.419864, 15.479676], [5.614149, 5.832544, 14.577424], [7.854792, 7.126222, 13.626086], [5.614167, 8.419848, 12.730171], [5.614238, 5.832492, 11.828872], [7.854851, 7.126188, 10.878929], [3.373563, 4.538832, 9.97763], [5.614297, 5.832458, 9.081715], [7.854941, 7.126136, 8.130377], [3.373591, 4.538816, 7.228125], [5.614255, 5.832483, 6.47027], [-1.10791, 1.951583, 17.48807], [1.132813, 3.245215, 18.728719], [3.37354, 4.538845, 19.471028], [-1.107807, 1.951524, 20.388191], [1.132802, 3.245222, 21.335154], [3.373526, 4.538853, 22.244527], [5.614203, 0.657884, 0.463274], [7.854927, 1.951516, 1.372647], [10.095537, 3.245213, 2.31961], [5.614189, 0.657892, 3.236773], [7.854916, 1.951522, 3.979082], [10.09564, 3.245154, 5.219731], [1.132795, 3.245226, 16.237531], [7.854818, 4.538893, 15.479676], [7.854829, 1.951572, 14.577424], [1.132752, 3.245251, 13.626086], [7.854847, 4.538876, 12.730171], [7.854918, 1.951521, 11.828872], [1.132811, 3.245217, 10.878929], [5.614243, 0.657861, 9.97763], [7.854977, 1.951486, 9.081715], [1.132901, 3.245165, 8.130377], [5.614271, 0.657844, 7.228125], [7.854935, 1.951511, 6.47027], [1.13277, 5.832555, 17.48807], [3.373493, 7.126187, 18.728719], [5.61422, 8.419817, 19.471028], [1.132873, 5.832495, 20.388191], [3.373482, 7.126193, 21.335154], [5.614206, 8.419825, 22.244527], [7.854883, 4.538855, 0.463274], [10.095607, 5.832487, 1.372647], [12.336217, 7.126185, 2.31961], [7.854869, 4.538863, 3.236773], [10.095596, 5.832494, 3.979082], [12.33632, 7.126125, 5.219731], [3.373475, 7.126198, 16.237531], [10.095498, 8.419864, 15.479676], [10.095509, 5.832544, 14.577424], [3.373432, 7.126222, 13.626086], [10.095527, 8.419848, 12.730171], [10.095598, 5.832492, 11.828872], [3.373491, 7.126188, 10.878929], [7.854923, 4.538832, 9.97763], [10.095657, 5.832458, 9.081715], [3.373581, 7.126136, 8.130377], [7.854951, 4.538816, 7.228125], [10.095615, 5.832483, 6.47027]]}}, {"cell": "Σ3(111) tilt boundary with one P", "site": "interstitial, 11 neighbours at 2.24–2.90 Å and the next at 3.94", "energy_from_the_grain_eV": -2.79, "k_mesh": [5, 5, 2], "energy_eV": -998878.5865335115, "stress_GPa": [[2.2011, 0.0106, 0.0054], [0.0106, 2.2134, -0.0031], [0.0054, -0.0031, -1.9598]], "total_site_moment_bohr_magnetons": 0.0, "start_made_by": "relaxation in the learned potential PET-OMat", "start_angstrom": {"symbols": ["W", "W", "W", "W", "W", "W", "W", "W", "W", "W", "W", "W", "W", "W", "W", "W", "W", "W", "W", "W", "W", "W", "W", "W", "W", "W", "W", "W", "W", "W", "W", "W", "W", "W", "W", "W", "W", "W", "W", "W", "W", "W", "W", "W", "W", "W", "W", "W", "W", "W", "W", "W", "W", "W", "W", "W", "W", "W", "W", "W", "W", "W", "W", "W", "W", "W", "W", "W", "W", "W", "W", "W", "W", "W", "W", "W", "W", "W", "W", "W", "W", "W", "W", "W", "W", "W", "W", "W", "W", "W", "W", "W", "W", "W", "W", "W", "P"], "cell": [[8.96272, 0.0, 0.0], [4.48136, 7.761943, 0.0], [-2.24068, 1.293657, 22.683283]], "positions": [[3.365571, 1.958393, 17.488819], [5.604075, 3.253724, 18.724266], [7.842594, 4.546353, 19.452644], [3.363315, 1.959881, 20.372421], [5.603865, 3.253847, 21.318653], [7.839397, 4.544323, 22.210893], [1.12461, 0.665317, 0.442486], [3.363412, 1.951465, 1.338935], [5.625289, 3.241477, 2.266609], [1.122028, 0.666808, 3.228439], [3.36571, 1.948463, 3.959132], [5.636476, 3.235019, 5.223697], [5.608411, 3.251222, 16.244374], [3.367094, 4.545247, 15.503152], [3.367165, 1.957742, 14.598654], [5.609173, 3.250783, 13.648416], [3.367511, 4.545007, 12.769766], [3.367559, 1.950221, 11.860585], [5.61392, 3.248041, 10.91904], [1.129222, 0.662654, 10.006518], [3.367599, 1.94924, 9.124551], [5.628143, 3.239831, 8.19325], [1.126104, 0.664453, 7.244638], [3.368613, 1.947241, 6.497998], [5.606613, 5.839993, 17.488819], [7.842804, 7.135823, 18.72224], [10.085245, 8.43074, 19.452644], [5.604198, 5.841203, 20.372421], [7.836679, 7.139359, 21.314469], [10.085405, 8.434523, 22.210893], [3.362584, 4.547851, 0.350976], [5.611534, 5.845327, 1.338935], [7.844701, 7.134728, 2.319604], [3.360138, 4.549262, 3.00666], [5.615282, 5.844838, 3.959132], [7.845815, 7.134085, 5.222216], [7.848018, 7.132813, 16.241698], [5.607405, 8.426432, 15.495463], [5.607974, 5.838938, 14.598654], [7.848547, 7.132507, 13.644183], [5.608588, 8.425749, 12.754558], [5.614686, 5.842357, 11.860585], [7.84887, 7.132321, 10.903725], [3.36693, 4.545341, 10.095644], [5.615554, 5.842812, 9.124551], [7.848852, 7.132331, 8.139492], [3.364265, 4.54688, 7.463315], [5.617793, 5.842935, 6.497998], [-1.115829, 1.958834, 17.488679], [1.122986, 3.25136, 18.7241], [3.365309, 4.546277, 19.452715], [-1.117717, 1.959926, 20.372661], [1.122448, 3.245076, 21.315305], [3.368485, 4.544443, 22.211026], [5.602368, 0.665237, 0.441872], [7.845071, 1.959886, 1.353146], [10.065266, 3.242181, 2.268593], [5.606727, 0.667777, 3.228167], [7.848604, 1.957845, 3.974293], [10.075432, 3.244664, 5.2229], [1.124646, 3.251427, 16.244338], [7.847689, 4.54531, 15.495179], [7.848672, 1.957806, 14.597], [1.125247, 3.250783, 13.648319], [7.848709, 4.545511, 12.754687], [7.849031, 1.9576, 11.85623], [1.121044, 3.247926, 10.918813], [5.606129, 0.662649, 10.007229], [7.849201, 1.9575, 9.10985], [1.107402, 3.240319, 8.191211], [5.609825, 0.665378, 7.24553], [7.851402, 1.956231, 6.485135], [1.124419, 5.840056, 17.484001], [3.365578, 7.135645, 18.7241], [5.60397, 8.428414, 19.457463], [1.122627, 5.84109, 20.353045], [3.370752, 7.139253, 21.315305], [5.603982, 8.428408, 22.228337], [7.844918, 4.549447, 0.441872], [10.077035, 5.84589, 1.338075], [12.326028, 7.157936, 2.268593], [7.844899, 4.544403, 3.228167], [10.073812, 5.847751, 3.960298], [12.328961, 7.147891, 5.2229], [3.366352, 7.134174, 16.244338], [10.088697, 8.42685, 15.495179], [10.089181, 5.838877, 14.598027], [3.367209, 7.133976, 13.648319], [10.089034, 8.425866, 12.754687], [10.083168, 5.842348, 11.86101], [3.367582, 7.139043, 10.918813], [7.84904, 4.547485, 10.007229], [10.081698, 5.843197, 9.125685], [3.36735, 7.154662, 8.191211], [7.848524, 4.542919, 7.24553], [10.07825, 5.845188, 6.497638], [3.39961, 4.526474, 5.229196]]}, "relaxed_by_dft_angstrom": {"symbols": ["W", "W", "W", "W", "W", "W", "W", "W", "W", "W", "W", "W", "W", "W", "W", "W", "W", "W", "W", "W", "W", "W", "W", "W", "W", "W", "W", "W", "W", "W", "W", "W", "W", "W", "W", "W", "W", "W", "W", "W", "W", "W", "W", "W", "W", "W", "W", "W", "W", "W", "W", "W", "W", "W", "W", "W", "W", "W", "W", "W", "W", "W", "W", "W", "W", "W", "W", "W", "W", "W", "W", "W", "W", "W", "W", "W", "W", "W", "W", "W", "W", "W", "W", "W", "W", "W", "W", "W", "W", "W", "W", "W", "W", "W", "W", "W", "P"], "cell": [[8.96272, 0.0, 0.0], [4.48136, 7.761943, 0.0], [-2.24068, 1.293657, 22.683283]], "positions": [[3.36582, 1.957398, 17.487091], [5.604847, 3.253279, 18.725223], [7.843267, 4.544452, 19.449915], [3.364607, 1.958432, 20.367185], [5.605586, 3.252853, 21.321428], [7.842439, 4.544225, 22.206786], [1.127352, 0.663734, 0.443039], [3.36499, 1.955432, 1.33901], [5.632119, 3.237534, 2.268919], [1.124477, 0.665394, 3.22815], [3.365061, 1.950424, 3.965453], [5.619691, 3.24471, 5.228869], [5.611075, 3.249684, 16.247243], [3.367573, 4.54497, 15.51062], [3.36687, 1.956219, 14.605446], [5.609541, 3.250569, 13.651054], [3.367247, 4.545159, 12.778715], [3.367267, 1.952984, 11.85984], [5.61293, 3.248613, 10.922421], [1.130494, 0.66192, 10.007264], [3.366479, 1.95552, 9.124901], [5.633503, 3.236735, 8.193369], [1.126374, 0.664299, 7.241238], [3.366547, 1.95003, 6.492253], [5.6076, 5.840274, 17.487091], [7.840881, 7.136933, 18.714221], [10.087228, 8.431108, 19.449915], [5.606098, 5.840808, 20.367185], [7.8417, 7.136461, 21.31319], [10.087012, 8.431938, 22.206786], [3.364514, 4.546736, 0.354481], [5.608888, 5.841977, 1.33901], [7.84629, 7.133811, 2.313395], [3.363529, 4.547305, 2.988219], [5.61326, 5.844419, 3.965453], [7.846253, 7.133832, 5.224797], [7.850247, 7.131526, 16.239365], [5.607901, 8.426145, 15.502164], [5.609146, 5.839955, 14.605446], [7.847986, 7.132831, 13.644692], [5.609289, 8.425344, 12.758737], [5.612146, 5.841229, 11.85984], [7.848125, 7.132751, 10.904219], [3.366653, 4.545502, 10.09409], [5.609556, 5.840643, 9.124901], [7.847592, 7.133059, 8.144561], [3.365124, 4.546384, 7.471936], [5.614345, 5.843329, 6.492253], [-1.114903, 1.9583, 17.485464], [1.125071, 3.247142, 18.71618], [3.367996, 4.544726, 19.45084], [-1.116205, 1.959052, 20.366708], [1.124264, 3.247704, 21.313714], [3.368609, 4.544372, 22.206802], [5.602297, 0.663566, 0.442902], [7.846216, 1.959225, 1.352468], [10.060413, 3.237729, 2.269741], [5.605847, 0.665678, 3.227846], [7.847665, 1.958388, 3.977535], [10.078791, 3.248376, 5.228922], [1.123455, 3.251621, 16.241829], [7.848183, 4.545219, 15.500398], [7.848955, 1.957643, 14.598151], [1.124656, 3.25013, 13.647965], [7.848236, 4.547036, 12.758494], [7.848139, 1.958114, 11.853075], [1.120706, 3.248532, 10.922435], [5.602927, 0.661892, 10.007112], [7.848102, 1.958136, 9.112266], [1.099501, 3.236688, 8.192265], [5.606697, 0.664549, 7.242019], [7.848512, 1.957899, 6.484475], [1.124428, 5.840051, 17.486419], [3.370275, 7.135948, 18.71618], [5.605355, 8.427615, 19.455224], [1.123627, 5.840513, 20.340356], [3.369384, 7.136366, 21.313714], [5.60534, 8.427623, 22.223958], [7.84633, 4.550345, 0.442902], [10.083059, 5.842411, 1.338006], [12.327458, 7.164364, 2.269741], [7.846276, 4.546215, 3.227846], [10.079075, 5.844712, 3.965692], [12.327426, 7.143125, 5.228922], [3.365587, 7.135108, 16.241829], [10.089022, 8.426467, 15.500398], [10.088216, 5.839434, 14.604547], [3.367479, 7.134813, 13.647965], [10.087476, 8.425513, 12.758494], [10.084447, 5.84161, 11.859962], [3.366888, 7.139034, 10.922435], [7.848094, 4.550636, 10.007112], [10.086059, 5.840679, 9.125611], [3.366543, 7.163319, 8.192265], [7.847678, 4.546043, 7.242019], [10.080211, 5.844056, 6.491886], [3.37878, 4.5385, 5.228337]]}}, {"cell": "Σ3(111) tilt boundary with one P", "site": "interstitial, 11 neighbours at 2.24–3.00 Å and the next at 3.87", "energy_from_the_grain_eV": -2.23, "k_mesh": [5, 5, 2], "energy_eV": -998878.0245460082, "stress_GPa": [[2.0315, 0.0012, -0.0026], [0.0012, 2.033, 0.0015], [-0.0026, 0.0015, -1.9947]], "total_site_moment_bohr_magnetons": 0.0, "start_made_by": "relaxation in the learned potential PET-OMat", "start_angstrom": {"symbols": ["W", "W", "W", "W", "W", "W", "W", "W", "W", "W", "W", "W", "W", "W", "W", "W", "W", "W", "W", "W", "W", "W", "W", "W", "W", "W", "W", "W", "W", "W", "W", "W", "W", "W", "W", "W", "W", "W", "W", "W", "W", "W", "W", "W", "W", "W", "W", "W", "W", "W", "W", "W", "W", "W", "W", "W", "W", "W", "W", "W", "W", "W", "W", "W", "W", "W", "W", "W", "W", "W", "W", "W", "W", "W", "W", "W", "W", "W", "W", "W", "W", "W", "W", "W", "W", "W", "W", "W", "W", "W", "W", "W", "W", "W", "W", "W", "P"], "cell": [[8.96272, 0.0, 0.0], [4.48136, 7.761943, 0.0], [-2.24068, 1.293657, 22.683283]], "positions": [[3.452028, 1.987003, 17.409718], [5.619509, 3.239599, 18.754712], [7.852698, 4.528765, 19.502236], [3.350933, 1.929652, 20.409398], [5.619996, 3.239319, 21.363397], [7.852056, 4.528028, 22.288482], [1.125478, 0.659601, 0.523015], [3.379113, 1.96062, 1.433888], [5.619687, 3.239496, 2.36637], [1.131743, 0.655984, 3.289077], [3.37912, 1.953335, 4.022917], [5.62132, 3.238554, 5.254325], [5.620575, 3.238984, 16.238872], [3.371589, 4.537437, 15.483493], [3.388612, 1.949951, 14.553744], [5.620905, 3.238794, 13.624392], [3.377487, 4.534032, 12.734455], [3.382895, 1.94618, 11.832851], [5.621338, 3.238544, 10.88671], [1.139584, 0.651456, 9.989337], [3.380877, 1.944971, 9.101292], [5.621242, 3.2386, 8.150854], [1.137917, 0.652418, 7.250189], [3.380246, 1.944621, 6.504259], [5.620549, 5.742991, 17.409718], [7.887037, 7.105071, 18.8027], [10.101013, 8.422961, 19.502236], [5.61967, 5.859218, 20.409398], [7.880443, 7.108877, 21.405868], [10.101329, 8.423886, 22.288482], [3.379338, 4.532963, 0.497962], [5.606941, 5.81933, 1.433888], [7.860262, 7.120529, 2.43583], [3.378701, 4.53333, 3.28405], [5.613252, 5.822966, 4.022917], [7.861729, 7.119682, 5.276345], [7.865262, 7.117643, 16.270028], [5.620153, 8.413856, 15.388967], [5.620929, 5.816438, 14.553744], [7.863674, 7.118559, 13.635964], [5.621005, 8.413365, 12.698045], [5.621337, 5.823274, 11.832851], [7.86524, 7.117655, 10.890441], [3.379705, 4.532751, 9.992922], [5.621374, 5.825626, 9.101292], [7.861669, 7.119717, 8.155459], [3.379966, 4.5326, 7.252288], [5.621362, 5.826348, 6.504259], [-1.17483, 1.987684, 17.408289], [1.13884, 3.270777, 18.803561], [3.386413, 4.528877, 19.50234], [-1.072106, 1.928377, 20.406898], [1.138258, 3.262974, 21.405674], [3.387721, 4.528122, 22.288909], [5.633003, 0.659771, 0.523758], [7.860428, 1.945805, 1.413433], [10.10127, 3.239585, 2.36615], [5.625895, 0.65589, 3.289431], [7.860647, 1.945678, 4.016054], [10.101721, 3.238749, 5.254592], [1.139228, 3.244868, 16.269747], [7.86963, 4.537436, 15.483075], [7.853647, 1.949719, 14.553002], [1.139755, 3.241244, 13.635567], [7.864996, 4.533998, 12.734491], [7.859711, 1.946219, 11.832161], [1.140014, 3.242324, 10.889534], [5.62176, 0.650324, 9.993427], [7.861647, 1.9451, 9.099699], [1.139858, 3.238348, 8.151792], [5.622345, 0.652217, 7.253266], [7.861073, 1.945433, 6.499746], [1.138846, 5.826512, 17.535823], [3.352173, 7.104383, 18.803561], [5.619329, 8.414332, 17.965679], [1.137877, 5.827071, 20.43526], [3.358641, 7.108789, 21.405674], [5.619334, 8.414329, 22.482679], [7.860453, 4.517827, 0.523758], [10.113814, 5.819441, 1.4339], [12.341762, 7.120231, 2.36615], [7.86026, 4.525924, 3.289431], [10.107718, 5.822961, 4.023938], [12.342712, 7.120259, 5.254592], [3.374806, 7.117003, 16.269747], [10.10197, 8.403962, 15.483075], [10.102165, 5.826167, 14.598215], [3.378209, 7.118358, 13.635567], [10.102631, 8.409695, 12.734491], [10.102723, 5.825844, 11.846691], [3.377402, 7.117594, 10.889534], [7.863013, 4.532288, 9.993427], [10.102494, 5.825976, 9.104267], [3.380768, 7.119718, 8.151792], [7.861665, 4.530834, 7.253266], [10.101329, 5.826649, 6.505995], [5.626456, 8.410217, 20.219877]]}, "relaxed_by_dft_angstrom": {"symbols": ["W", "W", "W", "W", "W", "W", "W", "W", "W", "W", "W", "W", "W", "W", "W", "W", "W", "W", "W", "W", "W", "W", "W", "W", "W", "W", "W", "W", "W", "W", "W", "W", "W", "W", "W", "W", "W", "W", "W", "W", "W", "W", "W", "W", "W", "W", "W", "W", "W", "W", "W", "W", "W", "W", "W", "W", "W", "W", "W", "W", "W", "W", "W", "W", "W", "W", "W", "W", "W", "W", "W", "W", "W", "W", "W", "W", "W", "W", "W", "W", "W", "W", "W", "W", "W", "W", "W", "W", "W", "W", "W", "W", "W", "W", "W", "W", "P"], "cell": [[8.96272, 0.0, 0.0], [4.48136, 7.761943, 0.0], [-2.24068, 1.293657, 22.683283]], "positions": [[3.444065, 1.982602, 17.417199], [5.620613, 3.238962, 18.756075], [7.851413, 4.527014, 19.51165], [3.36323, 1.935704, 20.427749], [5.620851, 3.238825, 21.369909], [7.8529, 4.527727, 22.296119], [1.119185, 0.663234, 0.536437], [3.380012, 1.956727, 1.43563], [5.618736, 3.240046, 2.374533], [1.132657, 0.655456, 3.300656], [3.379956, 1.951782, 4.027835], [5.6212, 3.238623, 5.257702], [5.620239, 3.239178, 16.229051], [3.369117, 4.538864, 15.469537], [3.387355, 1.949824, 14.550794], [5.620415, 3.239077, 13.617266], [3.375545, 4.535153, 12.730981], [3.381996, 1.946631, 11.82477], [5.620269, 3.239161, 10.883308], [1.138567, 0.652044, 9.980819], [3.379966, 1.946077, 9.096257], [5.620152, 3.239229, 8.144508], [1.137503, 0.652659, 7.239257], [3.380219, 1.944358, 6.502733], [5.620379, 5.752089, 17.417199], [7.899734, 7.09774, 18.796212], [10.101887, 8.42495, 19.51165], [5.620576, 5.845542, 20.427749], [7.873091, 7.113122, 21.404919], [10.102014, 8.423305, 22.296119], [3.37987, 4.532656, 0.502573], [5.610761, 5.820497, 1.43563], [7.861565, 7.119777, 2.451012], [3.37999, 4.532586, 3.290474], [5.615016, 5.823018, 4.027835], [7.861937, 7.119562, 5.280253], [7.869989, 7.114913, 16.266542], [5.620215, 8.413821, 15.373982], [5.620411, 5.81759, 14.550794], [7.859398, 7.121028, 13.628885], [5.62042, 8.413703, 12.697708], [5.620497, 5.823827, 11.82477], [7.86438, 7.118152, 10.884715], [3.379089, 4.533107, 9.984959], [5.619961, 5.825862, 9.096257], [7.861058, 7.12007, 8.147708], [3.378944, 4.533191, 7.240511], [5.621576, 5.826502, 6.502733], [-1.166012, 1.982593, 17.417672], [1.139357, 3.284164, 18.795557], [3.389842, 4.526899, 19.511752], [-1.083984, 1.935234, 20.426974], [1.139144, 3.252442, 21.404352], [3.388454, 4.5277, 22.295919], [5.640812, 0.663197, 0.536536], [7.86138, 1.945255, 1.417355], [10.103955, 3.240359, 2.374848], [5.627452, 0.655479, 3.301251], [7.861456, 1.945211, 4.017254], [10.101104, 3.239467, 5.257717], [1.138868, 3.249337, 16.265972], [7.871439, 4.538705, 15.469641], [7.853179, 1.94999, 14.550708], [1.138843, 3.237131, 13.628505], [7.865154, 4.53519, 12.730816], [7.858807, 1.946741, 11.824364], [1.139133, 3.243011, 10.883894], [5.620767, 0.651353, 9.98542], [7.860795, 1.945593, 9.094884], [1.139269, 3.239392, 8.143705], [5.621885, 0.651791, 7.24355], [7.860375, 1.945835, 6.496144], [1.139032, 5.826404, 17.534023], [3.340839, 7.097243, 18.795557], [5.62014, 8.413864, 17.989756], [1.139236, 5.826286, 20.447365], [3.368204, 7.113288, 21.404352], [5.620802, 8.413482, 22.495709], [7.861391, 4.509352, 0.536536], [10.112055, 5.820456, 1.436708], [12.342435, 7.117519, 2.374848], [7.861395, 4.524781, 3.301251], [10.107745, 5.822944, 4.030038], [12.341781, 7.120434, 5.257717], [3.370756, 7.11508, 16.265972], [10.101776, 8.401761, 15.469641], [10.101618, 5.826481, 14.579012], [3.381314, 7.121204, 13.628505], [10.101677, 8.408962, 12.730816], [10.101645, 5.826466, 11.833249], [3.376366, 7.118013, 10.883894], [7.861625, 4.532634, 9.98542], [10.102162, 5.826167, 9.09856], [3.379569, 7.119705, 8.143705], [7.861805, 4.531446, 7.24355], [10.100366, 5.827204, 6.506221], [5.622238, 8.412653, 20.225463]]}}, {"cell": "Σ3(111) tilt boundary with one P", "site": "in place of one W, 0.1 Å from site 1, with like sites only 2.49 Å apart, 11 neighbours at 2.38–3.00 Å and the next at 4.20", "energy_from_the_grain_eV": -2.134, "k_mesh": [5, 5, 2], "energy_eV": -988480.6734426279, "stress_GPa": [[4.0033, 0.0226, 0.053], [0.0226, 4.0294, -0.0306], [0.053, -0.0306, 2.3651]], "total_site_moment_bohr_magnetons": 0.0, "start_made_by": "relaxation in the learned potential PET-OMat", "start_angstrom": {"symbols": ["W", "P", "W", "W", "W", "W", "W", "W", "W", "W", "W", "W", "W", "W", "W", "W", "W", "W", "W", "W", "W", "W", "W", "W", "W", "W", "W", "W", "W", "W", "W", "W", "W", "W", "W", "W", "W", "W", "W", "W", "W", "W", "W", "W", "W", "W", "W", "W", "W", "W", "W", "W", "W", "W", "W", "W", "W", "W", "W", "W", "W", "W", "W", "W", "W", "W", "W", "W", "W", "W", "W", "W", "W", "W", "W", "W", "W", "W", "W", "W", "W", "W", "W", "W", "W", "W", "W", "W", "W", "W", "W", "W", "W", "W", "W", "W"], "cell": [[8.96272, 0.0, 0.0], [4.48136, 7.761943, 0.0], [-2.24068, 1.293657, 22.683283]], "positions": [[3.346225, 1.938535, 17.481023], [5.602544, 3.25637, 18.870877], [7.822413, 4.531154, 19.410191], [3.368243, 1.960266, 20.35238], [5.607961, 3.253244, 21.280334], [7.845237, 4.544475, 22.207106], [1.124424, 0.667186, 0.441981], [3.367551, 1.958771, 1.35314], [5.608922, 3.252688, 2.299486], [1.126372, 0.666062, 3.218057], [3.368763, 1.958848, 3.971551], [5.615373, 3.248964, 5.215947], [5.621574, 3.245384, 16.49395], [3.400351, 4.527808, 15.536772], [3.39975, 1.962893, 14.614861], [5.621188, 3.245608, 13.700501], [3.384756, 4.536812, 12.76136], [3.384294, 1.954114, 11.856361], [5.621068, 3.245676, 10.911653], [1.139592, 0.658429, 9.994824], [3.381278, 1.953059, 9.095667], [5.620537, 3.245983, 8.145798], [1.138371, 0.659132, 7.238619], [3.378869, 1.953125, 6.472076], [5.615664, 5.869318, 17.481023], [7.859596, 7.12789, 18.730863], [10.089843, 8.458459, 19.410191], [5.607854, 5.839385, 20.35238], [7.852654, 7.131898, 21.31837], [10.089719, 8.432032, 22.207106], [3.36752, 4.546763, 0.437508], [5.608802, 5.840732, 1.35314], [7.849318, 7.133824, 2.302271], [3.368058, 4.546451, 3.219187], [5.609341, 5.839644, 3.971551], [7.855831, 7.130064, 5.217053], [7.85141, 7.132616, 16.24851], [5.620801, 8.420459, 15.490398], [5.621332, 5.810786, 14.614861], [7.865152, 7.124682, 13.648685], [5.621344, 8.420146, 12.754384], [5.621207, 5.828561, 11.856361], [7.861591, 7.126738, 10.899565], [3.381457, 4.538716, 9.99899], [5.620612, 5.831699, 9.095667], [7.861486, 7.126799, 8.144322], [3.379151, 4.540048, 7.238254], [5.619351, 5.833753, 6.472076], [-1.072201, 1.935408, 17.480561], [1.12761, 3.264871, 18.731242], [3.391084, 4.533158, 19.412354], [-1.114746, 1.959972, 20.352189], [1.12648, 3.257741, 21.318574], [3.371019, 4.544741, 22.207743], [5.610941, 0.667185, 0.442058], [7.848978, 1.959392, 1.346723], [10.089698, 3.252718, 2.299342], [5.609871, 0.666145, 3.218183], [7.850245, 1.95866, 3.972781], [10.096378, 3.248943, 5.215884], [1.140014, 3.235478, 16.248797], [7.841931, 4.527878, 15.537473], [7.843212, 1.96272, 14.614678], [1.139799, 3.249556, 13.648779], [7.857833, 4.536874, 12.761322], [7.858275, 1.954025, 11.856508], [1.139709, 3.24553, 10.899594], [5.620863, 0.659807, 9.999028], [7.859998, 1.953028, 9.096142], [1.139065, 3.246367, 8.144249], [5.619711, 0.659258, 7.238325], [7.859841, 1.95312, 6.4728], [1.133403, 5.836631, 17.479775], [3.357715, 7.127527, 18.731242], [5.608627, 8.427487, 19.449], [1.125908, 5.840958, 20.356391], [3.363326, 7.13207, 21.318574], [5.608396, 8.427621, 22.202664], [7.849043, 4.543692, 0.442058], [10.089002, 5.840742, 1.353031], [12.330644, 7.134152, 2.299342], [7.849409, 4.545138, 3.218183], [10.090957, 5.839614, 3.971262], [12.337254, 7.130253, 5.215884], [3.389373, 7.131482, 16.248797], [10.10244, 8.443194, 15.537473], [10.102712, 5.832827, 14.607203], [3.377074, 7.124629, 13.648779], [10.102601, 8.424926, 12.761322], [10.102674, 5.832848, 11.851784], [3.380515, 7.12672, 10.899594], [7.860393, 4.538788, 9.999028], [10.101991, 5.833243, 9.095047], [3.379469, 7.126859, 8.144249], [7.860293, 4.540059, 7.238325], [10.100717, 5.833978, 6.471653]]}, "relaxed_by_dft_angstrom": {"symbols": ["W", "P", "W", "W", "W", "W", "W", "W", "W", "W", "W", "W", "W", "W", "W", "W", "W", "W", "W", "W", "W", "W", "W", "W", "W", "W", "W", "W", "W", "W", "W", "W", "W", "W", "W", "W", "W", "W", "W", "W", "W", "W", "W", "W", "W", "W", "W", "W", "W", "W", "W", "W", "W", "W", "W", "W", "W", "W", "W", "W", "W", "W", "W", "W", "W", "W", "W", "W", "W", "W", "W", "W", "W", "W", "W", "W", "W", "W", "W", "W", "W", "W", "W", "W", "W", "W", "W", "W", "W", "W", "W", "W", "W", "W", "W", "W"], "cell": [[8.96272, 0.0, 0.0], [4.48136, 7.761943, 0.0], [-2.24068, 1.293657, 22.683283]], "positions": [[3.357005, 1.946103, 17.47862], [5.587658, 3.264965, 18.879513], [7.824845, 4.533312, 19.432103], [3.368487, 1.960714, 20.343495], [5.608475, 3.252947, 21.310295], [7.847877, 4.545847, 22.212498], [1.125482, 0.666575, 0.443915], [3.368479, 1.956866, 1.351794], [5.608972, 3.25266, 2.301838], [1.126194, 0.666164, 3.206989], [3.368932, 1.957622, 3.97016], [5.614119, 3.249688, 5.22337], [5.623872, 3.244057, 16.498425], [3.389415, 4.534121, 15.53516], [3.400286, 1.961719, 14.609585], [5.62208, 3.245092, 13.69129], [3.386279, 4.535932, 12.757305], [3.384906, 1.954665, 11.857055], [5.620529, 3.245987, 10.911203], [1.139366, 0.658559, 9.995455], [3.380374, 1.953205, 9.093945], [5.62067, 3.245906, 8.146143], [1.138588, 0.659008, 7.23773], [3.378664, 1.952766, 6.470656], [5.6145, 5.856198, 17.47862], [7.867673, 7.123227, 18.721228], [10.089191, 8.455275, 19.432103], [5.607587, 5.838949, 20.343495], [7.848425, 7.134339, 21.317995], [10.089851, 8.42906, 22.212498], [3.368012, 4.546479, 0.437423], [5.610916, 5.840881, 1.351794], [7.849683, 7.133613, 2.295775], [3.369068, 4.545869, 3.211206], [5.610488, 5.84011, 3.97016], [7.85528, 7.130382, 5.220334], [7.851989, 7.132282, 16.243575], [5.621827, 8.419867, 15.486095], [5.622617, 5.810908, 14.609585], [7.865145, 7.124686, 13.647692], [5.621475, 8.42007, 12.754713], [5.621035, 5.827755, 11.857055], [7.861759, 7.126641, 10.899593], [3.380703, 4.539151, 9.998526], [5.620034, 5.83241, 9.093945], [7.860908, 7.127133, 8.144576], [3.37909, 4.540082, 7.236245], [5.619559, 5.83411, 6.470656], [-1.0808, 1.940373, 17.473929], [1.125961, 3.274852, 18.72184], [3.384099, 4.537191, 19.43792], [-1.114794, 1.959999, 20.343145], [1.126362, 3.251897, 21.318411], [3.368585, 4.546148, 22.21384], [5.610645, 0.666792, 0.444215], [7.850025, 1.958788, 1.352502], [10.090523, 3.252597, 2.300907], [5.612009, 0.666336, 3.20704], [7.850431, 1.958553, 3.976358], [10.096229, 3.249404, 5.221684], [1.14244, 3.233746, 16.244195], [7.854922, 4.534245, 15.538284], [7.844882, 1.961757, 14.609261], [1.139749, 3.248793, 13.647502], [7.85656, 4.535933, 12.757017], [7.857297, 1.954589, 11.856896], [1.139645, 3.246314, 10.899637], [5.620325, 0.659537, 9.998693], [7.859917, 1.953076, 9.096622], [1.138317, 3.246022, 8.14484], [5.61916, 0.659133, 7.235787], [7.860352, 1.952825, 6.473779], [1.133551, 5.836545, 17.510771], [3.348248, 7.123965, 18.72184], [5.608884, 8.427339, 19.438799], [1.124841, 5.841574, 20.375509], [3.368328, 7.135095, 21.318411], [5.608845, 8.427361, 22.196951], [7.849236, 4.544145, 0.444215], [10.088898, 5.840802, 1.351297], [12.331162, 7.133498, 2.300907], [7.850312, 4.543191, 3.20704], [10.090186, 5.840059, 3.968928], [12.33678, 7.130153, 5.221684], [3.392086, 7.130246, 16.244195], [10.103421, 8.42876, 15.538284], [10.103157, 5.83257, 14.596542], [3.377709, 7.125054, 13.647502], [10.102779, 8.426498, 12.757017], [10.102449, 5.832978, 11.853391], [3.379804, 7.126383, 10.899637], [7.860359, 4.539389, 9.998693], [10.101587, 5.833476, 9.094093], [3.379393, 7.127679, 8.14484], [7.860126, 4.5406, 7.235787], [10.100947, 5.833846, 6.469148]]}}, {"cell": "clean Σ5(310) tilt boundary", "k_mesh": [4, 3, 2], "energy_eV": -1122879.6833611936, "stress_GPa": [[5.3505, -0.0, -0.0], [-0.0, 3.3657, -0.0], [-0.0, -0.0, 0.2856]], "total_site_moment_bohr_magnetons": 0.0, "start_made_by": "relaxation in the learned potential PET-OMat", "start_angstrom": {"symbols": ["W", "W", "W", "W", "W", "W", "W", "W", "W", "W", "W", "W", "W", "W", "W", "W", "W", "W", "W", "W", "W", "W", "W", "W", "W", "W", "W", "W", "W", "W", "W", "W", "W", "W", "W", "W", "W", "W", "W", "W", "W", "W", "W", "W", "W", "W", "W", "W", "W", "W", "W", "W", "W", "W", "W", "W", "W", "W", "W", "W", "W", "W", "W", "W", "W", "W", "W", "W", "W", "W", "W", "W", "W", "W", "W", "W", "W", "W", "W", "W", "W", "W", "W", "W", "W", "W", "W", "W", "W", "W", "W", "W", "W", "W", "W", "W", "W", "W", "W", "W", "W", "W", "W", "W", "W", "W", "W", "W"], "cell": [[9.5064, 0.0, 0.0], [0.0, 10.020625, -0.0], [0.0, 0.0, 18.675206]], "positions": [[2.373036, 4.049415, 14.532093], [3.667235, 2.016267, 15.774028], [3.725442, 5.015273, 16.673245], [2.123932, 3.023642, 17.701114], [0.545757, 0.999343, 0.038928], [3.714557, 4.023416, 1.012449], [2.123932, 1.999118, 2.02547], [2.141042, 5.017799, 3.053339], [3.667235, 3.006492, 3.952556], [1.078836, 2.016267, 13.290159], [2.605029, 0.00496, 12.390942], [2.622139, 3.023642, 11.363073], [1.031514, 0.999343, 10.350052], [8.953514, 9.033728, 9.376531], [2.622139, 1.999118, 8.363511], [1.020629, 0.007487, 7.335642], [1.078836, 3.006492, 6.436425], [2.373036, 0.973344, 5.19449], [3.957436, 9.059728, 14.532093], [5.251635, 7.02658, 15.774028], [5.309842, 0.00496, 16.673245], [3.708332, 8.033954, 17.701114], [2.130157, 6.009656, 0.038928], [5.298957, 9.033728, 1.012449], [3.708332, 7.00943, 2.02547], [3.725442, 0.007487, 3.053339], [5.251635, 8.016805, 3.952556], [2.663236, 7.02658, 13.290159], [4.189429, 5.015273, 12.390942], [4.206539, 8.033954, 11.363073], [2.615914, 6.009656, 10.350052], [1.031514, 4.023416, 9.376531], [4.206539, 7.00943, 8.363511], [2.605029, 5.017799, 7.335642], [2.663236, 8.016805, 6.436425], [3.957436, 5.983657, 5.19449], [5.541836, 4.049415, 14.532093], [6.836035, 2.016267, 15.774028], [6.894242, 5.015273, 16.673245], [5.292732, 3.023642, 17.701114], [3.714557, 0.999343, 0.038928], [6.883357, 4.023416, 1.012449], [5.292732, 1.999118, 2.02547], [5.309842, 5.017799, 3.053339], [6.836035, 3.006492, 3.952556], [4.247636, 2.016267, 13.290159], [5.773829, 0.00496, 12.390942], [5.790939, 3.023642, 11.363073], [4.200314, 0.999343, 10.350052], [2.615914, 9.033728, 9.376531], [5.790939, 1.999118, 8.363511], [4.189429, 0.007487, 7.335642], [4.247636, 3.006492, 6.436425], [5.541836, 0.973344, 5.19449], [7.126236, 9.059728, 14.532093], [8.420435, 7.02658, 15.774028], [8.478642, 0.00496, 16.673245], [6.877132, 8.033954, 17.701114], [5.298957, 6.009656, 0.038928], [8.467757, 9.033728, 1.012449], [6.877132, 7.00943, 2.02547], [6.894242, 0.007487, 3.053339], [8.420435, 8.016805, 3.952556], [5.832036, 7.02658, 13.290159], [7.358229, 5.015273, 12.390942], [7.375339, 8.033954, 11.363073], [5.784714, 6.009656, 10.350052], [4.200314, 4.023416, 9.376531], [7.375339, 7.00943, 8.363511], [5.773829, 5.017799, 7.335642], [5.832036, 8.016805, 6.436425], [7.126236, 5.983657, 5.19449], [8.710636, 4.049415, 14.532093], [0.498435, 2.016267, 15.774028], [0.556642, 5.015273, 16.673245], [8.461532, 3.023642, 17.701114], [6.883357, 0.999343, 0.038928], [0.545757, 4.023416, 1.012449], [8.461532, 1.999118, 2.02547], [8.478642, 5.017799, 3.053339], [0.498435, 3.006492, 3.952556], [7.416436, 2.016267, 13.290159], [8.942629, 0.00496, 12.390942], [8.959739, 3.023642, 11.363073], [7.369114, 0.999343, 10.350052], [5.784714, 9.033728, 9.376531], [8.959739, 1.999118, 8.363511], [7.358229, 0.007487, 7.335642], [7.416436, 3.006492, 6.436425], [8.710636, 0.973344, 5.19449], [0.788636, 9.059728, 14.532093], [2.082835, 7.02658, 15.774028], [2.141042, 0.00496, 16.673245], [0.539532, 8.033954, 17.701114], [8.467757, 6.009656, 0.038928], [2.130157, 9.033728, 1.012449], [0.539532, 7.00943, 2.02547], [0.556642, 0.007487, 3.053339], [2.082835, 8.016805, 3.952556], [9.000836, 7.02658, 13.290159], [1.020629, 5.015273, 12.390942], [1.037739, 8.033954, 11.363073], [8.953514, 6.009656, 10.350052], [7.369114, 4.023416, 9.376531], [1.037739, 7.00943, 8.363511], [8.942629, 5.017799, 7.335642], [9.000836, 8.016805, 6.436425], [0.788636, 5.983657, 5.19449]]}, "relaxed_by_dft_angstrom": {"symbols": ["W", "W", "W", "W", "W", "W", "W", "W", "W", "W", "W", "W", "W", "W", "W", "W", "W", "W", "W", "W", "W", "W", "W", "W", "W", "W", "W", "W", "W", "W", "W", "W", "W", "W", "W", "W", "W", "W", "W", "W", "W", "W", "W", "W", "W", "W", "W", "W", "W", "W", "W", "W", "W", "W", "W", "W", "W", "W", "W", "W", "W", "W", "W", "W", "W", "W", "W", "W", "W", "W", "W", "W", "W", "W", "W", "W", "W", "W", "W", "W", "W", "W", "W", "W", "W", "W", "W", "W", "W", "W", "W", "W", "W", "W", "W", "W", "W", "W", "W", "W", "W", "W", "W", "W", "W", "W", "W", "W"], "cell": [[9.5064, 0.0, 0.0], [0.0, 10.020625, 0.0], [0.0, 0.0, 18.675206]], "positions": [[2.373036, 4.037517, 14.532093], [3.594431, 2.003115, 15.765223], [3.662428, 5.007804, 16.67887], [2.076861, 3.022158, 17.704202], [0.490946, 1.002311, 0.036377], [3.659746, 4.020448, 1.015001], [2.076861, 2.000601, 2.022382], [2.078028, 5.025268, 3.047714], [3.594431, 3.019645, 3.961361], [1.15164, 2.003115, 13.298964], [2.668043, -0.002508, 12.385317], [2.66921, 3.022158, 11.359985], [1.086325, 1.002311, 10.352604], [9.008325, 9.030761, 9.37398], [2.66921, 2.000601, 8.366599], [1.083643, 0.014955, 7.341267], [1.15164, 3.019645, 6.42762], [2.373036, 0.985242, 5.19449], [3.957436, 9.047829, 14.532093], [5.178831, 7.013427, 15.765223], [5.246828, -0.002508, 16.67887], [3.661261, 8.032471, 17.704202], [2.075346, 6.012623, 0.036377], [5.244146, 9.030761, 1.015001], [3.661261, 7.010914, 2.022382], [3.662428, 0.014955, 3.047714], [5.178831, 8.029957, 3.961361], [2.73604, 7.013427, 13.298964], [4.252443, 5.007804, 12.385317], [4.25361, 8.032471, 11.359985], [2.670725, 6.012623, 10.352604], [1.086325, 4.020448, 9.37398], [4.25361, 7.010914, 8.366599], [2.668043, 5.025268, 7.341267], [2.73604, 8.029957, 6.42762], [3.957436, 5.995555, 5.19449], [5.541836, 4.037517, 14.532093], [6.763231, 2.003115, 15.765223], [6.831228, 5.007804, 16.67887], [5.245661, 3.022158, 17.704202], [3.659746, 1.002311, 0.036377], [6.828546, 4.020448, 1.015001], [5.245661, 2.000601, 2.022382], [5.246828, 5.025268, 3.047714], [6.763231, 3.019645, 3.961361], [4.32044, 2.003115, 13.298964], [5.836843, -0.002508, 12.385317], [5.83801, 3.022158, 11.359985], [4.255125, 1.002311, 10.352604], [2.670725, 9.030761, 9.37398], [5.83801, 2.000601, 8.366599], [4.252443, 0.014955, 7.341267], [4.32044, 3.019645, 6.42762], [5.541836, 0.985242, 5.19449], [7.126236, 9.047829, 14.532093], [8.347631, 7.013427, 15.765223], [8.415628, -0.002508, 16.67887], [6.830061, 8.032471, 17.704202], [5.244146, 6.012623, 0.036377], [8.412946, 9.030761, 1.015001], [6.830061, 7.010914, 2.022382], [6.831228, 0.014955, 3.047714], [8.347631, 8.029957, 3.961361], [5.90484, 7.013427, 13.298964], [7.421243, 5.007804, 12.385317], [7.42241, 8.032471, 11.359985], [5.839525, 6.012623, 10.352604], [4.255125, 4.020448, 9.37398], [7.42241, 7.010914, 8.366599], [5.836843, 5.025268, 7.341267], [5.90484, 8.029957, 6.42762], [7.126236, 5.995555, 5.19449], [8.710636, 4.037517, 14.532093], [0.425631, 2.003115, 15.765223], [0.493628, 5.007804, 16.67887], [8.414461, 3.022158, 17.704202], [6.828546, 1.002311, 0.036377], [0.490946, 4.020448, 1.015001], [8.414461, 2.000601, 2.022382], [8.415628, 5.025268, 3.047714], [0.425631, 3.019645, 3.961361], [7.48924, 2.003115, 13.298964], [9.005643, -0.002508, 12.385317], [9.00681, 3.022158, 11.359985], [7.423925, 1.002311, 10.352604], [5.839525, 9.030761, 9.37398], [9.00681, 2.000601, 8.366599], [7.421243, 0.014955, 7.341267], [7.48924, 3.019645, 6.42762], [8.710636, 0.985242, 5.19449], [0.788636, 9.047829, 14.532093], [2.010031, 7.013427, 15.765223], [2.078028, -0.002508, 16.67887], [0.492461, 8.032471, 17.704202], [8.412946, 6.012623, 0.036377], [2.075346, 9.030761, 1.015001], [0.492461, 7.010914, 2.022382], [0.493628, 0.014955, 3.047714], [2.010031, 8.029957, 3.961361], [9.07364, 7.013427, 13.298964], [1.083643, 5.007804, 12.385317], [1.08481, 8.032471, 11.359985], [9.008325, 6.012623, 10.352604], [7.423925, 4.020448, 9.37398], [1.08481, 7.010914, 8.366599], [9.005643, 5.025268, 7.341267], [9.07364, 8.029957, 6.42762], [0.788636, 5.995555, 5.19449]]}}, {"cell": "Σ5(310) tilt boundary with one P", "site": "interstitial, 8 neighbours at 2.35–2.52 Å and the next at 3.25", "energy_from_the_grain_eV": -2.873, "k_mesh": [4, 3, 2], "energy_eV": -1123640.3432462856, "stress_GPa": [[3.7671, 0.0, 0.9912], [0.0, 2.2485, 0.0], [0.9912, 0.0, -1.8018]], "total_site_moment_bohr_magnetons": 0.0, "start_made_by": "relaxation in the learned potential PET-OMat", "start_angstrom": {"symbols": ["W", "W", "W", "W", "W", "W", "W", "W", "W", "W", "W", "W", "W", "W", "W", "W", "W", "W", "W", "W", "W", "W", "W", "W", "W", "W", "W", "W", "W", "W", "W", "W", "W", "W", "W", "W", "W", "W", "W", "W", "W", "W", "W", "W", "W", "W", "W", "W", "W", "W", "W", "W", "W", "W", "W", "W", "W", "W", "W", "W", "W", "W", "W", "W", "W", "W", "W", "W", "W", "W", "W", "W", "W", "W", "W", "W", "W", "W", "W", "W", "W", "W", "W", "W", "W", "W", "W", "W", "W", "W", "W", "W", "W", "W", "W", "W", "W", "W", "W", "W", "W", "W", "W", "W", "W", "W", "W", "W", "P"], "cell": [[9.5064, 0.0, 0.0], [0.0, 10.020625, 0.0], [0.0, 0.0, 18.675206]], "positions": [[2.374696, 4.035991, 14.536871], [3.634299, 2.007321, 15.770968], [3.702684, 5.009669, 16.667987], [2.122704, 3.026125, 17.699206], [0.543842, 1.011683, 0.018588], [3.717658, 4.025116, 1.000833], [2.144797, 2.016141, 2.006546], [2.135206, 5.029819, 3.023969], [3.671144, 3.050036, 3.943052], [1.117112, 2.007891, 13.305524], [2.63102, 0.001665, 12.402378], [2.626618, 3.026838, 11.373425], [1.036146, 1.011683, 10.38132], [8.941521, 9.033753, 9.417064], [2.620331, 2.014894, 8.387583], [1.015803, 0.051717, 7.465099], [1.088151, 3.03851, 6.44928], [2.433904, 1.048468, 5.19199], [3.95918, 9.047869, 14.536968], [5.219458, 7.016932, 15.771142], [5.287819, 0.002281, 16.670457], [3.71239, 8.038123, 17.690389], [2.129621, 6.01053, 0.014236], [5.310299, 9.037943, 0.999281], [3.756479, 6.998767, 1.967438], [3.749112, 0.035471, 3.024485], [5.264255, 8.037125, 3.946725], [2.700549, 7.017444, 13.30347], [4.214487, 5.008906, 12.404423], [4.207919, 8.036998, 11.376782], [2.624628, 6.012597, 10.373981], [1.036855, 4.023861, 9.394506], [4.191105, 7.013133, 8.388918], [2.619417, 5.031929, 7.349916], [2.635658, 8.011424, 6.453292], [3.964956, 6.015632, 5.195537], [5.543194, 4.034164, 14.537556], [6.802812, 2.006767, 15.773346], [6.871902, 5.008906, 16.670689], [5.293217, 3.026718, 17.700575], [3.71639, 1.008835, 0.026164], [6.883637, 4.026142, 1.010292], [5.309799, 2.012789, 2.014087], [5.306504, 5.032748, 3.043664], [6.819471, 3.029865, 3.961319], [4.283577, 2.006767, 13.301768], [5.79857, 0.002281, 12.404656], [5.793171, 3.026718, 11.374537], [4.203805, 1.007495, 10.36751], [2.619421, 9.033196, 9.400196], [5.776589, 2.012789, 8.38582], [4.186994, 0.014119, 7.351754], [4.266918, 3.029865, 6.438589], [5.543194, 0.977893, 5.199953], [7.127209, 9.047869, 14.538145], [8.38584, 7.017444, 15.771644], [8.455369, 0.001665, 16.672734], [6.878469, 8.036998, 17.69833], [5.304827, 6.009649, 0.019308], [8.466967, 9.033196, 0.999711], [6.895283, 7.013133, 2.010989], [6.899395, 0.014119, 3.048153], [8.45073, 8.011424, 3.946615], [5.866931, 7.016932, 13.303972], [7.383704, 5.009669, 12.407126], [7.373998, 8.038123, 11.384723], [5.781561, 6.009649, 10.3806], [4.202751, 4.026142, 9.389616], [7.329909, 6.998767, 8.432469], [5.779885, 5.032748, 7.356243], [5.822133, 8.037125, 6.453182], [7.121433, 6.015632, 5.204369], [8.711693, 4.035991, 14.538242], [0.462877, 2.007891, 15.76959], [0.531741, 5.009749, 16.670244], [8.45977, 3.026838, 17.701688], [6.882582, 1.007495, 0.032398], [0.543133, 4.023861, 1.005402], [8.466057, 2.014894, 2.012324], [8.466972, 5.031929, 3.04999], [0.491837, 3.03851, 3.950627], [7.45209, 2.007321, 13.304145], [8.967736, 0.002375, 12.407131], [8.963684, 3.026125, 11.375907], [7.369998, 1.008835, 10.373744], [5.776088, 9.037943, 9.400626], [8.941591, 2.016141, 8.393361], [7.337277, 0.035471, 7.375422], [7.415245, 3.050036, 6.456856], [8.652485, 1.048468, 5.207916], [0.789994, 9.046793, 14.537556], [2.047937, 7.016195, 15.768137], [2.118653, 0.002375, 16.667982], [0.539499, 8.03746, 17.695894], [8.46176, 6.012597, 0.025927], [2.144867, 9.033753, 0.982843], [0.555442, 7.004488, 1.984435], [0.564186, 0.051717, 2.934808], [2.192977, 7.962855, 3.846577], [9.038452, 7.016195, 13.306976], [1.048248, 5.009749, 12.404869], [1.040489, 8.03746, 11.379219], [8.956767, 6.01053, 10.385672], [7.36873, 4.025116, 9.399074], [1.024546, 7.004488, 8.415472], [8.951183, 5.029819, 7.375937], [8.893411, 7.962855, 6.55333], [0.789994, 5.933998, 5.199953], [0.789994, 9.205475, 5.199953]]}, "relaxed_by_dft_angstrom": {"symbols": ["W", "W", "W", "W", "W", "W", "W", "W", "W", "W", "W", "W", "W", "W", "W", "W", "W", "W", "W", "W", "W", "W", "W", "W", "W", "W", "W", "W", "W", "W", "W", "W", "W", "W", "W", "W", "W", "W", "W", "W", "W", "W", "W", "W", "W", "W", "W", "W", "W", "W", "W", "W", "W", "W", "W", "W", "W", "W", "W", "W", "W", "W", "W", "W", "W", "W", "W", "W", "W", "W", "W", "W", "W", "W", "W", "W", "W", "W", "W", "W", "W", "W", "W", "W", "W", "W", "W", "W", "W", "W", "W", "W", "W", "W", "W", "W", "W", "W", "W", "W", "W", "W", "W", "W", "W", "W", "W", "W", "P"], "cell": [[9.5064, 0.0, 0.0], [0.0, 10.020625, 0.0], [0.0, 0.0, 18.675206]], "positions": [[2.371901, 4.040904, 14.538626], [3.613817, 2.006934, 15.766183], [3.689724, 5.007858, 16.66792], [2.105776, 3.025903, 17.69763], [0.528761, 1.010411, 0.021762], [3.703601, 4.027751, 0.999807], [2.125054, 2.018196, 2.011334], [2.11658, 5.025597, 3.023004], [3.64908, 3.049686, 3.943063], [1.137017, 2.006601, 13.305532], [2.644103, 0.000128, 12.40241], [2.64415, 3.02667, 11.375037], [1.051227, 1.010411, 10.378145], [8.953046, 9.03247, 9.422015], [2.639081, 2.017748, 8.384146], [1.015504, 0.051637, 7.461853], [1.11421, 3.037085, 6.445937], [2.44447, 1.025496, 5.195385], [3.958867, 9.053325, 14.537081], [5.197648, 7.017973, 15.767202], [5.274297, 0.002523, 16.670269], [3.695987, 8.038016, 17.68698], [2.115612, 6.008621, 0.013493], [5.299664, 9.038135, 0.996517], [3.746271, 6.990624, 1.96115], [3.737877, 0.037363, 3.011005], [5.239164, 8.029809, 3.947217], [2.719041, 7.016045, 13.307875], [4.228818, 5.008488, 12.403636], [4.22522, 8.037628, 11.379779], [2.639238, 6.013215, 10.372226], [1.053944, 4.025352, 9.394967], [4.204715, 7.016771, 8.381845], [2.633814, 5.03485, 7.345069], [2.621777, 8.023339, 6.456248], [3.962842, 6.014868, 5.196094], [5.543194, 4.032584, 14.537557], [6.786141, 2.006856, 15.773823], [6.857571, 5.008488, 16.671477], [5.277931, 3.026669, 17.698254], [3.699649, 1.01037, 0.023483], [6.868894, 4.026685, 1.011048], [5.290519, 2.014115, 2.017764], [5.291022, 5.031178, 3.049625], [6.801103, 3.028896, 3.963525], [4.300247, 2.006856, 13.30129], [5.812092, 0.002523, 12.404844], [5.808457, 3.026669, 11.376859], [4.217085, 1.007747, 10.36662], [2.631419, 9.035953, 9.401794], [5.795869, 2.014115, 8.382143], [4.193716, 0.015238, 7.348742], [4.285285, 3.028896, 6.436382], [5.543194, 0.96811, 5.199954], [7.127522, 9.053325, 14.538032], [8.367348, 7.016045, 15.767238], [8.442286, 0.000128, 16.672703], [6.861169, 8.037628, 17.695334], [5.291252, 6.011574, 0.018677], [8.454969, 9.035953, 0.998114], [6.881673, 7.016771, 2.018062], [6.892673, 0.015238, 3.051165], [8.464611, 8.023339, 3.943659], [5.888741, 7.017973, 13.307911], [7.396665, 5.007858, 12.407193], [7.390401, 8.038016, 11.388134], [5.795136, 6.011574, 10.38123], [4.217494, 4.026685, 9.388859], [7.340117, 6.990624, 8.438757], [5.795366, 5.031178, 7.350282], [5.847225, 8.029809, 6.45269], [7.123547, 6.014868, 5.203813], [8.714487, 4.040904, 14.536487], [0.442972, 2.006601, 15.769581], [0.51681, 5.008286, 16.672565], [8.442238, 3.02667, 17.700076], [6.869303, 1.007747, 0.033287], [0.526044, 4.025352, 1.004941], [8.447308, 2.017748, 2.015761], [8.452574, 5.03485, 3.054838], [0.465779, 3.037085, 3.95397], [7.472571, 2.006934, 13.30893], [8.981438, 0.0012, 12.410603], [8.980613, 3.025903, 11.377483], [7.38674, 1.01037, 10.376424], [5.786724, 9.038135, 9.40339], [8.961334, 2.018196, 8.388573], [7.348512, 0.037363, 7.388902], [7.437309, 3.049686, 6.456844], [8.641919, 1.025496, 5.204522], [0.789994, 9.045465, 14.537557], [2.029147, 7.014407, 15.766567], [2.104951, 0.0012, 16.66451], [0.522781, 8.037882, 17.69263], [8.447151, 6.013215, 0.027681], [2.133342, 9.03247, 0.977892], [0.543763, 7.008717, 1.984357], [0.564484, 0.051637, 2.938054], [2.21924, 7.952417, 3.826229], [9.057242, 7.014407, 13.308546], [1.063178, 5.008286, 12.402548], [1.057208, 8.037882, 11.382483], [8.970777, 6.008621, 10.386414], [7.382787, 4.027751, 9.4001], [1.036225, 7.008717, 8.41555], [8.969808, 5.025597, 7.376903], [8.867148, 7.952417, 6.573678], [0.789994, 5.96991, 5.199954], [0.789994, 9.217935, 5.199954]]}}, {"cell": "clean Σ5(210) tilt boundary", "k_mesh": [4, 5, 2], "energy_eV": -873348.3189772194, "stress_GPa": [[3.3706, -0.0, -0.0], [-0.0, 5.5311, -0.2072], [-0.0, -0.2072, -0.4242]], "total_site_moment_bohr_magnetons": 0.0, "start_made_by": "relaxation in the learned potential PET-OMat", "start_angstrom": {"symbols": ["W", "W", "W", "W", "W", "W", "W", "W", "W", "W", "W", "W", "W", "W", "W", "W", "W", "W", "W", "W", "W", "W", "W", "W", "W", "W", "W", "W", "W", "W", "W", "W", "W", "W", "W", "W", "W", "W", "W", "W", "W", "W", "W", "W", "W", "W", "W", "W", "W", "W", "W", "W", "W", "W", "W", "W", "W", "W", "W", "W", "W", "W", "W", "W", "W", "W", "W", "W", "W", "W", "W", "W", "W", "W", "W", "W", "W", "W", "W", "W", "W", "W", "W", "W"], "cell": [[9.5064, 0.0, 0.0], [0.0, 7.085652, -0.0], [0.0, 3.306638, 20.520443]], "positions": [[3.970209, 3.600212, 15.519647], [0.779628, 8.123897, 16.835357], [2.358479, 5.814654, 17.08991], [0.761426, 3.705088, 18.057112], [2.355851, 8.637612, 18.879548], [0.770476, 6.485884, 19.421484], [2.352271, 4.395196, 20.117152], [0.767871, 5.997324, 0.43363], [2.354876, 3.906635, 1.129298], [0.771451, 1.754907, 1.671234], [2.345826, 6.687431, 2.49367], [0.774079, 4.577866, 3.460872], [2.364028, 2.268622, 3.715425], [8.723409, 6.792307, 5.031135], [2.373225, 8.440734, 14.781387], [0.788469, 6.260238, 14.281491], [2.377151, 4.167662, 13.43645], [0.790632, 9.103131, 12.713477], [2.374877, 6.957608, 12.073892], [0.790309, 4.85036, 11.343354], [2.374733, 2.725587, 10.60598], [0.790333, 7.666932, 9.944802], [2.374709, 5.542159, 9.207428], [0.790477, 3.434911, 8.47689], [2.375032, 1.289388, 7.837305], [0.792751, 6.224857, 7.114332], [2.372869, 4.132281, 6.269291], [0.788825, 1.951785, 5.769395], [7.139009, 3.600212, 15.519647], [3.948428, 8.123897, 16.835357], [5.527279, 5.814654, 17.08991], [3.930226, 3.705088, 18.057112], [5.524651, 8.637612, 18.879548], [3.939276, 6.485884, 19.421484], [5.521071, 4.395196, 20.117152], [3.936671, 5.997324, 0.43363], [5.523676, 3.906635, 1.129298], [3.940251, 1.754907, 1.671234], [5.514626, 6.687431, 2.49367], [3.942879, 4.577866, 3.460872], [5.532828, 2.268622, 3.715425], [2.385809, 6.792307, 5.031135], [5.542025, 8.440734, 14.781387], [3.957269, 6.260238, 14.281491], [5.545951, 4.167662, 13.43645], [3.959432, 9.103131, 12.713477], [5.543677, 6.957608, 12.073892], [3.959109, 4.85036, 11.343354], [5.543533, 2.725587, 10.60598], [3.959133, 7.666932, 9.944802], [5.543509, 5.542159, 9.207428], [3.959277, 3.434911, 8.47689], [5.543832, 1.289388, 7.837305], [3.961551, 6.224857, 7.114332], [5.541669, 4.132281, 6.269291], [3.957625, 1.951785, 5.769395], [0.801409, 3.600212, 15.519647], [7.117228, 8.123897, 16.835357], [8.696079, 5.814654, 17.08991], [7.099026, 3.705088, 18.057112], [8.693451, 8.637612, 18.879548], [7.108076, 6.485884, 19.421484], [8.689871, 4.395196, 20.117152], [7.105471, 5.997324, 0.43363], [8.692476, 3.906635, 1.129298], [7.109051, 1.754907, 1.671234], [8.683426, 6.687431, 2.49367], [7.111679, 4.577866, 3.460872], [8.701628, 2.268622, 3.715425], [5.554609, 6.792307, 5.031135], [8.710825, 8.440734, 14.781387], [7.126069, 6.260238, 14.281491], [8.714751, 4.167662, 13.43645], [7.128232, 9.103131, 12.713477], [8.712477, 6.957608, 12.073892], [7.127909, 4.85036, 11.343354], [8.712333, 2.725587, 10.60598], [7.127933, 7.666932, 9.944802], [8.712309, 5.542159, 9.207428], [7.128077, 3.434911, 8.47689], [8.712632, 1.289388, 7.837305], [7.130351, 6.224857, 7.114332], [8.710469, 4.132281, 6.269291], [7.126425, 1.951785, 5.769395]]}, "relaxed_by_dft_angstrom": {"symbols": ["W", "W", "W", "W", "W", "W", "W", "W", "W", "W", "W", "W", "W", "W", "W", "W", "W", "W", "W", "W", "W", "W", "W", "W", "W", "W", "W", "W", "W", "W", "W", "W", "W", "W", "W", "W", "W", "W", "W", "W", "W", "W", "W", "W", "W", "W", "W", "W", "W", "W", "W", "W", "W", "W", "W", "W", "W", "W", "W", "W", "W", "W", "W", "W", "W", "W", "W", "W", "W", "W", "W", "W", "W", "W", "W", "W", "W", "W", "W", "W", "W", "W", "W", "W"], "cell": [[9.5064, 0.0, 0.0], [0.0, 7.085652, 0.0], [0.0, 3.306638, 20.520443]], "positions": [[3.996915, 3.588903, 15.539296], [0.775267, 8.171619, 16.817255], [2.34788, 5.810677, 17.122332], [0.736823, 3.701571, 18.064305], [2.341086, 8.6205, 18.886133], [0.757346, 6.487982, 19.422564], [2.335511, 4.38627, 20.125752], [0.751111, 6.006249, 0.42503], [2.341746, 3.904537, 1.128218], [0.756686, 1.772019, 1.664649], [2.321223, 6.690948, 2.486477], [0.76348, 4.581842, 3.42845], [2.359667, 2.2209, 3.733527], [8.750115, 6.803617, 5.011486], [2.380183, 8.383916, 14.762069], [0.794782, 6.221426, 14.262288], [2.389247, 4.145923, 13.441897], [0.799712, 9.100869, 12.711982], [2.382005, 6.95183, 12.055969], [0.797826, 4.84338, 11.342468], [2.383155, 2.723658, 10.603787], [0.798755, 7.668861, 9.946995], [2.382226, 5.549139, 9.208314], [0.797605, 3.440689, 8.494813], [2.384112, 1.29165, 7.8388], [0.804847, 6.246596, 7.108885], [2.379182, 4.171093, 6.288494], [0.795783, 2.008603, 5.788713], [7.165715, 3.588903, 15.539296], [3.944067, 8.171619, 16.817255], [5.51668, 5.810677, 17.122332], [3.905623, 3.701571, 18.064305], [5.509886, 8.6205, 18.886133], [3.926146, 6.487982, 19.422564], [5.504311, 4.38627, 20.125752], [3.919911, 6.006249, 0.42503], [5.510546, 3.904537, 1.128218], [3.925486, 1.772019, 1.664649], [5.490023, 6.690948, 2.486477], [3.93228, 4.581842, 3.42845], [5.528467, 2.2209, 3.733527], [2.412515, 6.803617, 5.011486], [5.548983, 8.383916, 14.762069], [3.963582, 6.221426, 14.262288], [5.558047, 4.145923, 13.441897], [3.968512, 9.100869, 12.711982], [5.550805, 6.95183, 12.055969], [3.966626, 4.84338, 11.342468], [5.551955, 2.723658, 10.603787], [3.967555, 7.668861, 9.946995], [5.551026, 5.549139, 9.208314], [3.966405, 3.440689, 8.494813], [5.552912, 1.29165, 7.8388], [3.973647, 6.246596, 7.108885], [5.547982, 4.171093, 6.288494], [3.964583, 2.008603, 5.788713], [0.828115, 3.588903, 15.539296], [7.112867, 8.171619, 16.817255], [8.68548, 5.810677, 17.122332], [7.074423, 3.701571, 18.064305], [8.678686, 8.6205, 18.886133], [7.094946, 6.487982, 19.422564], [8.673111, 4.38627, 20.125752], [7.088711, 6.006249, 0.42503], [8.679346, 3.904537, 1.128218], [7.094286, 1.772019, 1.664649], [8.658823, 6.690948, 2.486477], [7.10108, 4.581842, 3.42845], [8.697267, 2.2209, 3.733527], [5.581315, 6.803617, 5.011486], [8.717783, 8.383916, 14.762069], [7.132382, 6.221426, 14.262288], [8.726847, 4.145923, 13.441897], [7.137312, 9.100869, 12.711982], [8.719605, 6.95183, 12.055969], [7.135426, 4.84338, 11.342468], [8.720755, 2.723658, 10.603787], [7.136355, 7.668861, 9.946995], [8.719826, 5.549139, 9.208314], [7.135205, 3.440689, 8.494813], [8.721712, 1.29165, 7.8388], [7.142447, 6.246596, 7.108885], [8.716782, 4.171093, 6.288494], [7.133383, 2.008603, 5.788713]]}}, {"cell": "Σ5(210) tilt boundary with one P", "site": "in place of one W, 0.4 Å from site 1, 6 neighbours at 2.57–2.62 Å and the next at 2.98", "energy_from_the_grain_eV": -2.416, "k_mesh": [4, 5, 2], "energy_eV": -863711.2667608843, "stress_GPa": [[3.7445, 0.0624, -0.3926], [0.0624, 5.5281, -1.0077], [-0.3926, -1.0077, 0.716]], "total_site_moment_bohr_magnetons": 0.0, "start_made_by": "relaxation in the learned potential PET-OMat", "start_angstrom": {"symbols": ["W", "W", "W", "W", "W", "W", "W", "W", "W", "W", "W", "W", "W", "W", "W", "W", "W", "W", "W", "W", "W", "W", "W", "W", "W", "W", "W", "W", "P", "W", "W", "W", "W", "W", "W", "W", "W", "W", "W", "W", "W", "W", "W", "W", "W", "W", "W", "W", "W", "W", "W", "W", "W", "W", "W", "W", "W", "W", "W", "W", "W", "W", "W", "W", "W", "W", "W", "W", "W", "W", "W", "W", "W", "W", "W", "W", "W", "W", "W", "W", "W", "W", "W", "W"], "cell": [[9.5064, 0.0, 0.0], [0.0, 7.085652, 0.0], [0.0, 3.306638, 20.520443]], "positions": [[3.789134, 3.588885, 15.560801], [0.770213, 8.218304, 16.813278], [2.358793, 5.858211, 17.144593], [0.74637, 3.762926, 18.074401], [2.354618, 8.682931, 18.880282], [0.76605, 6.547897, 19.418046], [2.352607, 4.445676, 20.127036], [0.766148, 6.061338, 0.416627], [2.356251, 3.95666, 1.128698], [0.767903, 1.822693, 1.662257], [2.344733, 6.738825, 2.483351], [0.773642, 4.627991, 3.429793], [2.365047, 2.256765, 3.736544], [8.730792, 6.807764, 5.014576], [2.376404, 8.303861, 14.74691], [0.767993, 6.169905, 14.303251], [2.381548, 4.096319, 13.40047], [0.791409, 9.059789, 12.716543], [2.376569, 6.897201, 12.065811], [0.781956, 4.799616, 11.363681], [2.377865, 2.677999, 10.610497], [0.792688, 7.625169, 9.957986], [2.376956, 5.510856, 9.219105], [0.791031, 3.406083, 8.510909], [2.378526, 1.258346, 7.846245], [0.795206, 6.216373, 7.111879], [2.375751, 4.150461, 6.30858], [0.790711, 1.990644, 5.792388], [7.149385, 3.326354, 15.490709], [3.95988, 8.218304, 16.813278], [5.517733, 5.900007, 17.109741], [3.943095, 3.762926, 18.074401], [5.526779, 8.68643, 18.8703], [3.946452, 6.547897, 19.418046], [5.537516, 4.440506, 20.102559], [3.939065, 6.061338, 0.416627], [5.527037, 3.955411, 1.12115], [3.941332, 1.822693, 1.662257], [5.516064, 6.738738, 2.478634], [3.943943, 4.627991, 3.429793], [5.534707, 2.256425, 3.736164], [2.396185, 6.809837, 5.016584], [5.542744, 8.372821, 14.748128], [3.983508, 6.169905, 14.303251], [5.583399, 4.083801, 13.567294], [3.965642, 9.059789, 12.716543], [5.544486, 6.886975, 12.08264], [3.971956, 4.799616, 11.363681], [5.545331, 2.68444, 10.627182], [3.963041, 7.625169, 9.957986], [5.549871, 5.510654, 9.22928], [3.962106, 3.406083, 8.510909], [5.548201, 1.260081, 7.852141], [3.967889, 6.216373, 7.111879], [5.54616, 4.151244, 6.311405], [3.962096, 1.990644, 5.792388], [1.003235, 3.588885, 15.560801], [7.118247, 8.22277, 16.798098], [8.706252, 5.900007, 17.109741], [7.097933, 3.773731, 17.970402], [8.688857, 8.68643, 18.8703], [7.109451, 6.548025, 19.406825], [8.674097, 4.440506, 20.102559], [7.105807, 6.069238, 0.405194], [8.691864, 3.955411, 1.12115], [7.107818, 1.824202, 1.658649], [8.679801, 6.738738, 2.478634], [7.111993, 4.626027, 3.417118], [8.701786, 2.256425, 3.736164], [5.567977, 6.807764, 5.014576], [8.716463, 8.372821, 14.748128], [7.128951, 6.195345, 14.29859], [8.686096, 4.083801, 13.567294], [7.131726, 9.033576, 12.701606], [8.715051, 6.886975, 12.08264], [7.130156, 4.784306, 11.390663], [8.716798, 2.68444, 10.627182], [7.131065, 7.624004, 9.96896], [8.71044, 5.510654, 9.22928], [7.129769, 3.404842, 8.51565], [8.71525, 1.260081, 7.852141], [7.134748, 6.217837, 7.117985], [8.711741, 4.151244, 6.311405], [7.129604, 1.991442, 5.793492]]}, "relaxed_by_dft_angstrom": {"symbols": ["W", "W", "W", "W", "W", "W", "W", "W", "W", "W", "W", "W", "W", "W", "W", "W", "W", "W", "W", "W", "W", "W", "W", "W", "W", "W", "W", "W", "P", "W", "W", "W", "W", "W", "W", "W", "W", "W", "W", "W", "W", "W", "W", "W", "W", "W", "W", "W", "W", "W", "W", "W", "W", "W", "W", "W", "W", "W", "W", "W", "W", "W", "W", "W", "W", "W", "W", "W", "W", "W", "W", "W", "W", "W", "W", "W", "W", "W", "W", "W", "W", "W", "W", "W"], "cell": [[9.5064, 0.0, 0.0], [0.0, 7.085652, 0.0], [0.0, 3.306638, 20.520443]], "positions": [[4.003625, 3.588106, 15.530928], [0.737651, 8.177669, 16.8247], [2.299199, 5.881174, 17.153567], [0.661367, 3.775567, 18.110786], [2.265187, 8.696884, 18.886976], [0.675151, 6.561167, 19.442927], [2.248626, 4.460508, 20.144258], [0.654029, 6.068028, 0.432593], [2.265872, 3.970647, 1.133799], [0.67116, 1.829377, 1.670234], [2.176762, 6.747051, 2.497641], [0.713492, 4.613114, 3.442905], [2.343397, 2.262023, 3.736212], [8.901281, 6.793835, 4.997167], [2.417463, 8.306558, 14.739371], [0.806378, 6.1396, 14.328144], [2.442371, 4.088008, 13.399988], [0.84512, 9.055276, 12.726902], [2.424028, 6.893606, 12.059702], [0.839692, 4.798579, 11.36581], [2.432317, 2.674349, 10.606326], [0.850743, 7.624355, 9.961138], [2.429503, 5.507654, 9.217139], [0.847925, 3.406665, 8.509235], [2.44333, 1.255375, 7.844821], [0.876799, 6.218185, 7.119453], [2.421477, 4.150552, 6.304635], [0.841274, 1.980742, 5.797666], [7.155903, 3.222141, 15.404801], [3.915472, 8.232064, 16.820817], [5.435456, 5.938546, 17.139322], [3.767456, 3.774239, 18.056357], [5.448214, 8.73177, 18.862407], [3.856591, 6.565203, 19.422989], [5.434432, 4.464651, 20.085196], [3.828523, 6.076153, 0.419519], [5.43617, 3.973763, 1.116837], [3.850263, 1.830625, 1.661232], [5.350308, 6.750219, 2.48699], [3.883667, 4.618801, 3.427932], [5.515472, 2.265141, 3.733948], [2.554766, 6.799057, 5.002839], [5.553908, 8.345091, 14.742668], [3.998544, 6.156547, 14.298649], [5.635632, 4.07741, 13.471621], [4.009204, 9.045897, 12.703352], [5.597796, 6.878365, 12.077773], [4.016988, 4.796824, 11.352666], [5.605557, 2.673699, 10.614528], [4.019972, 7.621086, 9.950645], [5.606948, 5.507746, 9.223837], [4.018738, 3.406422, 8.504861], [5.614549, 1.256697, 7.848357], [4.048058, 6.215384, 7.112852], [5.594892, 4.153485, 6.304802], [4.013022, 1.979341, 5.795169], [1.194566, 3.559435, 15.623708], [7.087909, 8.161391, 16.81557], [8.646852, 5.909538, 17.119446], [7.011303, 3.793631, 17.948446], [8.610942, 8.715793, 18.864642], [7.018919, 6.57064, 19.415406], [8.56577, 4.462139, 20.094327], [6.994552, 6.086385, 0.404597], [8.597526, 3.970168, 1.120002], [7.012599, 1.833976, 1.655255], [8.509142, 6.752163, 2.486193], [7.049628, 4.621261, 3.417272], [8.674523, 2.269953, 3.73825], [5.727341, 6.795252, 4.999566], [8.751829, 8.388355, 14.763782], [7.16103, 6.184696, 14.312803], [8.752071, 4.07468, 13.585531], [7.178746, 9.032928, 12.711961], [8.765175, 6.876216, 12.103453], [7.190647, 4.786256, 11.383181], [8.774814, 2.677647, 10.633985], [7.191192, 7.620726, 9.969946], [8.768421, 5.50915, 9.232588], [7.189132, 3.40468, 8.512284], [8.781772, 1.260553, 7.853008], [7.21741, 6.218276, 7.120062], [8.7596, 4.157076, 6.302452], [7.180363, 1.977484, 5.799008]]}}, {"cell": "Σ5(210) tilt boundary with one P", "site": "interstitial, 9 neighbours at 2.23–3.03 Å and the next at 3.43", "energy_from_the_grain_eV": -2.284, "k_mesh": [4, 5, 2], "energy_eV": -874108.215879603, "stress_GPa": [[1.9331, -0.0654, -0.0942], [-0.0654, 3.0591, 2.2754], [-0.0942, 2.2754, -5.0351]], "total_site_moment_bohr_magnetons": 0.0, "start_made_by": "relaxation in the learned potential PET-OMat", "start_angstrom": {"symbols": ["W", "W", "W", "W", "W", "W", "W", "W", "W", "W", "W", "W", "W", "W", "W", "W", "W", "W", "W", "W", "W", "W", "W", "W", "W", "W", "W", "W", "W", "W", "W", "W", "W", "W", "W", "W", "W", "W", "W", "W", "W", "W", "W", "W", "W", "W", "W", "W", "W", "W", "W", "W", "W", "W", "W", "W", "W", "W", "W", "W", "W", "W", "W", "W", "W", "W", "W", "W", "W", "W", "W", "W", "W", "W", "W", "W", "W", "W", "W", "W", "W", "W", "W", "W", "P"], "cell": [[9.5064, 0.0, 0.0], [0.0, 7.085652, 0.0], [0.0, 3.306638, 20.520443]], "positions": [[4.027342, 3.577426, 15.545174], [0.763609, 8.242637, 16.807951], [2.332334, 5.896053, 17.092411], [0.705982, 3.825565, 18.061971], [2.322372, 8.775104, 18.83607], [0.728778, 6.627692, 19.397224], [2.312957, 4.555311, 20.106189], [0.727621, 6.191097, 0.37753], [2.285522, 4.067613, 1.001557], [0.738982, 1.965355, 1.686956], [2.262913, 6.958795, 2.419881], [0.746727, 4.821547, 3.308298], [2.386096, 2.499372, 3.778572], [8.77038, 6.724618, 5.013045], [2.385476, 8.31108, 14.761764], [0.800833, 6.139289, 14.314275], [2.404156, 4.037999, 13.461164], [0.81042, 8.979482, 12.738196], [2.391893, 6.816623, 12.103429], [0.806456, 4.70481, 11.385224], [2.390222, 2.559424, 10.659401], [0.807564, 7.499806, 9.988174], [2.384215, 5.382976, 9.279256], [0.776871, 3.239858, 8.595222], [2.385983, 1.094055, 7.888578], [0.80717, 6.066715, 7.128093], [2.276657, 3.924385, 6.560019], [0.806714, 1.813182, 5.786586], [7.188004, 3.576385, 15.558429], [3.938993, 8.252089, 16.802437], [5.507545, 5.895029, 17.092167], [3.881026, 3.835459, 18.036575], [5.49992, 8.774582, 18.836941], [3.909777, 6.632188, 19.37292], [5.491277, 4.556643, 20.104885], [3.901411, 6.232894, 0.309941], [5.533632, 4.068192, 1.004986], [3.909455, 1.978301, 1.645717], [5.509455, 6.964343, 2.407115], [3.909961, 4.906669, 2.879503], [5.495924, 2.501806, 3.779515], [2.46365, 6.684064, 5.015355], [5.557699, 8.312019, 14.762142], [3.971026, 6.14134, 14.312798], [5.57621, 4.038281, 13.461022], [3.979074, 8.98053, 12.73905], [5.561529, 6.816806, 12.10357], [3.978081, 4.703028, 11.383414], [5.567896, 2.559366, 10.658859], [3.979029, 7.499838, 9.995367], [5.573262, 5.383004, 9.279266], [3.977497, 3.236658, 8.597993], [5.574167, 1.094492, 7.887534], [3.985002, 6.080767, 7.209151], [5.678985, 3.924613, 6.56085], [3.970317, 1.778808, 5.819504], [0.869128, 3.575796, 15.560102], [7.11325, 8.243719, 16.808009], [8.673194, 5.892266, 17.100532], [7.058139, 3.825659, 18.06119], [8.664485, 8.761473, 18.858188], [7.090992, 6.62784, 19.397888], [8.655553, 4.551773, 20.124462], [7.077714, 6.191084, 0.3752], [8.663912, 4.080366, 1.115381], [7.081281, 1.96602, 1.688283], [8.635342, 6.895752, 2.451291], [7.089712, 4.826376, 3.306857], [8.695022, 2.42047, 3.785345], [5.556609, 6.688468, 5.009226], [8.724677, 8.3141, 14.762758], [7.140985, 6.139747, 14.314259], [8.743685, 4.037725, 13.469719], [7.147573, 8.979526, 12.738003], [8.729869, 6.816678, 12.102301], [7.14956, 4.704928, 11.38518], [8.732462, 2.561989, 10.661811], [7.150259, 7.499583, 9.987979], [8.731648, 5.388295, 9.256892], [7.17959, 3.23952, 8.596017], [8.733696, 1.110906, 7.867596], [7.161812, 6.066756, 7.126669], [8.729158, 4.00428, 6.361228], [7.137924, 1.80956, 5.787649], [3.977784, 4.502324, 5.094115]]}, "relaxed_by_dft_angstrom": {"symbols": ["W", "W", "W", "W", "W", "W", "W", "W", "W", "W", "W", "W", "W", "W", "W", "W", "W", "W", "W", "W", "W", "W", "W", "W", "W", "W", "W", "W", "W", "W", "W", "W", "W", "W", "W", "W", "W", "W", "W", "W", "W", "W", "W", "W", "W", "W", "W", "W", "W", "W", "W", "W", "W", "W", "W", "W", "W", "W", "W", "W", "W", "W", "W", "W", "W", "W", "W", "W", "W", "W", "W", "W", "W", "W", "W", "W", "W", "W", "W", "W", "W", "W", "W", "W", "P"], "cell": [[9.5064, 0.0, 0.0], [0.0, 7.085652, 0.0], [0.0, 3.306638, 20.520443]], "positions": [[4.189555, 3.580049, 15.576432], [0.71542, 8.232896, 16.802724], [2.268767, 5.935227, 17.093498], [0.557117, 3.843104, 18.058422], [2.217665, 8.801736, 18.82601], [0.629836, 6.650365, 19.39268], [2.197056, 4.572077, 20.096106], [0.612315, 6.205185, 0.384029], [2.186644, 4.087602, 1.00042], [0.642831, 1.977683, 1.669356], [2.116855, 6.981698, 2.459827], [0.65251, 4.809672, 3.320002], [2.372446, 2.467532, 3.73788], [8.906192, 6.703093, 5.002256], [2.421824, 8.299937, 14.759426], [0.838205, 6.120037, 14.31168], [2.489588, 4.021158, 13.45889], [0.872939, 8.96942, 12.73803], [2.449148, 6.806421, 12.104581], [0.867154, 4.694652, 11.391612], [2.454158, 2.55186, 10.662854], [0.872188, 7.491873, 9.988825], [2.451789, 5.374424, 9.28716], [0.850984, 3.23202, 8.585417], [2.448912, 1.094224, 7.894987], [0.880342, 6.047664, 7.146848], [2.366518, 3.881532, 6.564489], [0.863276, 1.781496, 5.778845], [7.361472, 3.574264, 15.586024], [3.89418, 8.245459, 16.798989], [5.44396, 5.932848, 17.093032], [3.72864, 3.853546, 18.033336], [5.396757, 8.801344, 18.827037], [3.805304, 6.658413, 19.369735], [5.380217, 4.583477, 20.08763], [3.785682, 6.244522, 0.322234], [5.428706, 4.09379, 1.011383], [3.810304, 1.996717, 1.618281], [5.37257, 7.007088, 2.394054], [3.782443, 4.922621, 2.920519], [5.467702, 2.507279, 3.746833], [2.53426, 6.673159, 5.070819], [5.592311, 8.302877, 14.761154], [4.007651, 6.121568, 14.309685], [5.662744, 4.020687, 13.457682], [4.04128, 8.968589, 12.739126], [5.621444, 6.806005, 12.105086], [4.040676, 4.691728, 11.388725], [5.63582, 2.550423, 10.662662], [4.044822, 7.494421, 9.99905], [5.64139, 5.371248, 9.28512], [4.044177, 3.228192, 8.594675], [5.643097, 1.093143, 7.891848], [4.05386, 6.062578, 7.225716], [5.739478, 3.877432, 6.563681], [4.011554, 1.730683, 5.809173], [1.027921, 3.566359, 15.593931], [7.068449, 8.234968, 16.802501], [8.609167, 5.929915, 17.111157], [6.90573, 3.845447, 18.053009], [8.560155, 8.789049, 18.849113], [6.986074, 6.653644, 19.400218], [8.542766, 4.5745, 20.113181], [6.956702, 6.210262, 0.377709], [8.564003, 4.091297, 1.103545], [6.983127, 1.978223, 1.678665], [8.482878, 6.913913, 2.456492], [6.999001, 4.830417, 3.311276], [8.686763, 2.434476, 3.761878], [5.652144, 6.685573, 5.030094], [8.759388, 8.30061, 14.762135], [7.175166, 6.119537, 14.313288], [8.830796, 4.021577, 13.465701], [7.210402, 8.970078, 12.736566], [8.788343, 6.806313, 12.105303], [7.213002, 4.696079, 11.389612], [8.799335, 2.554106, 10.660318], [7.217026, 7.491352, 9.986471], [8.796625, 5.382398, 9.254637], [7.246499, 3.229704, 8.587563], [8.800558, 1.10784, 7.855131], [7.223224, 6.050875, 7.135828], [8.786949, 4.003893, 6.310609], [7.189214, 1.763355, 5.775551], [4.084921, 4.564541, 5.105285]]}}, {"cell": "Σ5(210) tilt boundary with one P", "site": "in place of one W, 0.4 Å from site 2, 12 neighbours at 2.47–3.33 Å and the next at 4.18", "energy_from_the_grain_eV": -2.28, "k_mesh": [4, 5, 2], "energy_eV": -863711.0731474598, "stress_GPa": [[4.1207, 0.0466, -0.4079], [0.0466, 5.8797, 0.0902], [-0.4079, 0.0902, 2.1446]], "total_site_moment_bohr_magnetons": 0.0, "start_made_by": "relaxation in the learned potential PET-OMat", "start_angstrom": {"symbols": ["W", "W", "W", "W", "W", "W", "W", "W", "W", "W", "W", "W", "W", "W", "W", "W", "W", "W", "W", "W", "W", "W", "W", "W", "W", "W", "W", "W", "W", "W", "W", "W", "W", "W", "W", "W", "W", "W", "W", "W", "W", "W", "W", "W", "W", "W", "W", "W", "W", "W", "W", "W", "W", "W", "W", "W", "W", "W", "W", "W", "W", "W", "W", "W", "W", "W", "W", "W", "P", "W", "W", "W", "W", "W", "W", "W", "W", "W", "W", "W", "W", "W", "W", "W"], "cell": [[9.5064, 0.0, 0.0], [0.0, 7.085652, 0.0], [0.0, 3.306638, 20.520443]], "positions": [[4.084481, 3.591797, 15.557019], [0.747783, 8.175208, 16.835893], [2.291023, 5.818831, 17.147054], [0.629182, 3.71805, 18.097564], [2.273659, 8.637448, 18.90763], [0.683868, 6.505546, 19.47578], [2.233065, 4.408577, 20.167441], [0.659896, 6.041675, 0.463532], [2.252296, 3.93157, 1.167635], [0.644017, 1.819459, 1.802519], [2.188268, 6.744954, 2.504031], [0.734216, 4.555467, 3.556573], [2.467587, 2.271878, 3.754263], [8.893861, 6.797526, 5.005711], [2.402636, 8.363856, 14.76381], [0.823305, 6.203472, 14.261416], [2.439549, 4.122179, 13.443792], [0.840715, 9.07738, 12.707774], [2.42387, 6.925878, 12.047499], [0.842429, 4.814558, 11.332006], [2.431904, 2.690968, 10.592849], [0.84526, 7.639596, 9.926502], [2.435828, 5.517836, 9.195738], [0.85037, 3.403239, 8.473814], [2.424476, 1.257644, 7.815797], [0.869916, 6.222786, 7.087652], [2.414466, 4.136366, 6.283123], [0.818044, 2.002758, 5.705285], [7.24751, 3.591583, 15.560914], [3.919665, 8.18175, 16.829747], [5.465144, 5.819004, 17.142249], [3.800453, 3.717451, 18.07717], [5.445643, 8.640573, 18.902167], [3.852009, 6.50336, 19.43777], [5.437607, 4.410653, 20.155257], [3.828856, 6.030091, 0.437769], [5.447748, 3.936085, 1.15068], [3.852836, 1.796792, 1.647808], [5.387562, 6.741635, 2.470367], [3.890735, 4.685315, 3.409533], [5.3988, 2.277912, 3.729935], [2.502094, 6.794693, 5.007993], [5.574335, 8.364012, 14.76343], [3.99317, 6.203673, 14.264069], [5.610723, 4.122483, 13.441536], [4.010567, 9.076162, 12.708502], [5.59545, 6.926274, 12.045846], [4.013067, 4.814762, 11.334722], [5.601847, 2.691266, 10.590204], [4.021162, 7.634328, 9.931201], [5.604476, 5.5175, 9.190476], [4.019645, 3.402819, 8.486213], [5.628822, 1.256075, 7.807969], [4.046405, 6.200026, 7.078123], [5.625389, 4.131547, 6.270825], [4.012376, 1.95913, 5.814866], [0.922144, 3.590763, 15.567612], [7.093462, 8.181079, 16.833119], [8.632875, 5.819578, 17.154412], [6.985708, 3.71793, 18.089086], [8.616271, 8.632425, 18.923365], [7.027277, 6.506647, 19.458341], [8.593201, 4.423432, 20.192791], [7.006536, 6.038238, 0.447182], [8.603492, 3.948616, 1.19087], [7.042602, 1.827197, 1.748789], [8.513192, 6.713936, 2.500087], [7.056212, 4.569248, 3.54255], [8.676417, 2.522782, 3.734503], [5.71175, 6.813973, 4.98056], [8.742411, 8.366948, 14.763527], [7.163561, 6.20422, 14.262196], [8.778885, 4.123295, 13.447203], [7.180165, 9.076942, 12.706783], [8.762205, 6.925717, 12.044397], [7.182239, 4.814243, 11.329621], [8.768838, 2.692438, 10.588294], [7.191074, 7.639187, 9.922401], [8.770072, 5.516539, 9.17945], [7.18511, 3.40033, 8.464144], [8.775775, 1.280235, 7.78224], [7.213722, 6.224317, 7.071144], [8.770544, 4.165491, 6.262298], [7.219631, 1.992297, 5.660661]]}, "relaxed_by_dft_angstrom": {"symbols": ["W", "W", "W", "W", "W", "W", "W", "W", "W", "W", "W", "W", "W", "W", "W", "W", "W", "W", "W", "W", "W", "W", "W", "W", "W", "W", "W", "W", "W", "W", "W", "W", "W", "W", "W", "W", "W", "W", "W", "W", "W", "W", "W", "W", "W", "W", "W", "W", "W", "W", "W", "W", "W", "W", "W", "W", "W", "W", "W", "W", "W", "W", "W", "W", "W", "W", "W", "W", "P", "W", "W", "W", "W", "W", "W", "W", "W", "W", "W", "W", "W", "W", "W", "W"], "cell": [[9.5064, 0.0, 0.0], [0.0, 7.085652, 0.0], [0.0, 3.306638, 20.520443]], "positions": [[4.173587, 3.581087, 15.573638], [0.717168, 8.149364, 16.833804], [2.249168, 5.837706, 17.163446], [0.529287, 3.722522, 18.105695], [2.197569, 8.648826, 18.901349], [0.615206, 6.51564, 19.504846], [2.16318, 4.417735, 20.166222], [0.580952, 6.047516, 0.478347], [2.192065, 3.933353, 1.169048], [0.57593, 1.815913, 1.839636], [2.100773, 6.742091, 2.510673], [0.727374, 4.586382, 3.614284], [2.453948, 2.262947, 3.751095], [8.972803, 6.821821, 4.999047], [2.42842, 8.363509, 14.75611], [0.845059, 6.181979, 14.262651], [2.488376, 4.110978, 13.430655], [0.88326, 9.069164, 12.703057], [2.462875, 6.918175, 12.044858], [0.880204, 4.808418, 11.32653], [2.474039, 2.685049, 10.58542], [0.888015, 7.633874, 9.918933], [2.47517, 5.515041, 9.190901], [0.888834, 3.405131, 8.463381], [2.47032, 1.255288, 7.808725], [0.912904, 6.208587, 7.073683], [2.453284, 4.139629, 6.272782], [0.855331, 1.976122, 5.712809], [7.349631, 3.592054, 15.583651], [3.889939, 8.166201, 16.829872], [5.424581, 5.830964, 17.15114], [3.696296, 3.723232, 18.074495], [5.374664, 8.655967, 18.895417], [3.782257, 6.514093, 19.448497], [5.357279, 4.418442, 20.153086], [3.750203, 6.037566, 0.439343], [5.375456, 3.944671, 1.141282], [3.790828, 1.802242, 1.6591], [5.288253, 6.744928, 2.48188], [3.860816, 4.653173, 3.418768], [5.387414, 2.277973, 3.720031], [2.627034, 6.77201, 4.987236], [5.602366, 8.363573, 14.756882], [4.014199, 6.189223, 14.261825], [5.659171, 4.113909, 13.43235], [4.053237, 9.070545, 12.704509], [5.634739, 6.918064, 12.042439], [4.051919, 4.811, 11.33042], [5.64573, 2.687284, 10.586341], [4.064556, 7.633824, 9.930176], [5.647161, 5.51347, 9.188346], [4.061133, 3.404232, 8.481925], [5.665465, 1.257519, 7.808994], [4.097115, 6.202171, 7.094495], [5.654491, 4.124168, 6.271437], [4.044856, 1.953887, 5.808378], [1.024281, 3.585853, 15.59249], [7.07203, 8.170912, 16.831976], [8.59256, 5.839985, 17.177966], [6.885142, 3.724397, 18.091854], [8.546025, 8.642923, 18.925836], [6.959094, 6.518299, 19.470333], [8.525061, 4.431712, 20.193517], [6.93085, 6.036574, 0.454854], [8.538023, 3.95372, 1.21444], [6.966737, 1.819884, 1.73912], [8.418287, 6.727481, 2.506597], [7.019425, 4.607976, 3.530095], [8.654614, 2.628612, 3.718389], [5.772674, 6.813764, 4.97386], [8.769323, 8.369738, 14.755819], [7.187085, 6.184524, 14.263502], [8.828926, 4.110076, 13.430854], [7.223404, 9.069761, 12.704122], [8.801629, 6.917286, 12.038458], [7.222224, 4.808432, 11.32362], [8.811376, 2.688867, 10.580684], [7.234401, 7.636738, 9.916462], [8.809906, 5.512734, 9.171502], [7.227389, 3.400264, 8.448224], [8.813401, 1.280744, 7.778142], [7.266487, 6.219677, 7.062113], [8.806004, 4.147412, 6.231267], [7.253187, 1.972922, 5.644631]]}}, {"cell": "Σ5(210) tilt boundary with one P", "site": "in place of one W, 0.4 Å from site 4, 12 neighbours at 2.52–3.42 Å and the next at 4.08", "energy_from_the_grain_eV": -2.173, "k_mesh": [4, 5, 2], "energy_eV": -863711.0330713288, "stress_GPa": [[3.9139, -0.074, -0.5533], [-0.074, 5.0233, 1.538], [-0.5533, 1.538, 0.2094]], "total_site_moment_bohr_magnetons": 0.0, "start_made_by": "relaxation in the learned potential PET-OMat", "start_angstrom": {"symbols": ["W", "W", "W", "P", "W", "W", "W", "W", "W", "W", "W", "W", "W", "W", "W", "W", "W", "W", "W", "W", "W", "W", "W", "W", "W", "W", "W", "W", "W", "W", "W", "W", "W", "W", "W", "W", "W", "W", "W", "W", "W", "W", "W", "W", "W", "W", "W", "W", "W", "W", "W", "W", "W", "W", "W", "W", "W", "W", "W", "W", "W", "W", "W", "W", "W", "W", "W", "W", "W", "W", "W", "W", "W", "W", "W", "W", "W", "W", "W", "W", "W", "W", "W", "W"], "cell": [[9.5064, 0.0, 0.0], [0.0, 7.085652, 0.0], [0.0, 3.306638, 20.520443]], "positions": [[3.988617, 3.622747, 15.572432], [0.780646, 8.123367, 16.85788], [2.38393, 5.768058, 16.586934], [0.760332, 3.411507, 18.141809], [2.360741, 8.517897, 18.921003], [0.77185, 6.405668, 19.41829], [2.30574, 4.263024, 20.053366], [0.768206, 5.877168, 0.469558], [2.357397, 3.789763, 1.124051], [0.770217, 1.664626, 1.651419], [2.351708, 6.60841, 2.495121], [0.774392, 4.520051, 3.425023], [2.359061, 2.161077, 3.732908], [8.735588, 6.792995, 5.018259], [2.373478, 8.503257, 14.80494], [0.79135, 6.346563, 14.255475], [2.369757, 4.258684, 13.522942], [0.794125, 9.215388, 12.758016], [2.377025, 7.057517, 12.074092], [0.792555, 4.936331, 11.382713], [2.376016, 2.815731, 10.635172], [0.793464, 7.755824, 9.968129], [2.375554, 5.621289, 9.233405], [0.792168, 3.508205, 8.512621], [2.37808, 1.351705, 7.859592], [0.797147, 6.299985, 7.130024], [2.375678, 4.206412, 6.291694], [0.792003, 2.040688, 5.807125], [7.141351, 3.622747, 15.572432], [3.945257, 8.111298, 16.833888], [5.527592, 5.718249, 17.198855], [3.987116, 3.596019, 18.105005], [5.523417, 8.50803, 18.907111], [3.919524, 6.368101, 19.40092], [5.521406, 4.281587, 20.152413], [3.93678, 5.901747, 0.441835], [5.52505, 3.803278, 1.129419], [3.932227, 1.679026, 1.657486], [5.513532, 6.608508, 2.494277], [3.942525, 4.514498, 3.443301], [5.533846, 2.157262, 3.738651], [2.39438, 6.792995, 5.018259], [5.545203, 8.482102, 14.790982], [3.95661, 6.331958, 14.260321], [5.550347, 4.257181, 13.479589], [3.959225, 9.204527, 12.738977], [5.545368, 7.055556, 12.067092], [3.958169, 4.934027, 11.370011], [5.546664, 2.814147, 10.629431], [3.96243, 7.753349, 9.965271], [5.545755, 5.61954, 9.231254], [3.96002, 3.506606, 8.51024], [5.547325, 1.351097, 7.857144], [3.965085, 6.299575, 7.12896], [5.54455, 4.205741, 6.288824], [3.959488, 2.039628, 5.804804], [0.811784, 3.632555, 15.679072], [7.122435, 8.111298, 16.833888], [8.671254, 5.768058, 16.586934], [7.039949, 3.596019, 18.105005], [8.686093, 8.517897, 18.921003], [7.130576, 6.368101, 19.40092], [8.737072, 4.263024, 20.053366], [7.106033, 5.901747, 0.441835], [8.692703, 3.789763, 1.124051], [7.114607, 1.679026, 1.657486], [8.675356, 6.60841, 2.495121], [7.11266, 4.514498, 3.443301], [8.708631, 2.161077, 3.732908], [5.564984, 6.793393, 5.018745], [8.716928, 8.503257, 14.80494], [7.13249, 6.331958, 14.260321], [8.730937, 4.258684, 13.522942], [7.135425, 9.204527, 12.738977], [8.713711, 7.057517, 12.074092], [7.133341, 4.934027, 11.370011], [8.717313, 2.815731, 10.635172], [7.130898, 7.753349, 9.965271], [8.715956, 5.621289, 9.233405], [7.130716, 3.506606, 8.51024], [8.71657, 1.351705, 7.859592], [7.13561, 6.299575, 7.12896], [8.713422, 4.206412, 6.291694], [7.130918, 2.039628, 5.804804]]}, "relaxed_by_dft_angstrom": {"symbols": ["W", "W", "W", "P", "W", "W", "W", "W", "W", "W", "W", "W", "W", "W", "W", "W", "W", "W", "W", "W", "W", "W", "W", "W", "W", "W", "W", "W", "W", "W", "W", "W", "W", "W", "W", "W", "W", "W", "W", "W", "W", "W", "W", "W", "W", "W", "W", "W", "W", "W", "W", "W", "W", "W", "W", "W", "W", "W", "W", "W", "W", "W", "W", "W", "W", "W", "W", "W", "W", "W", "W", "W", "W", "W", "W", "W", "W", "W", "W", "W", "W", "W", "W", "W"], "cell": [[9.5064, 0.0, 0.0], [0.0, 7.085652, 0.0], [0.0, 3.306638, 20.520443]], "positions": [[4.092253, 3.647541, 15.578239], [0.765285, 8.037577, 16.871472], [2.427654, 5.758972, 16.454673], [0.743843, 3.319439, 18.168998], [2.308785, 8.463182, 18.940608], [0.699819, 6.377299, 19.470245], [2.226716, 4.237974, 20.106845], [0.681026, 5.860486, 0.467832], [2.278373, 3.752134, 1.141982], [0.686702, 1.627847, 1.677837], [2.214334, 6.57596, 2.503732], [0.720882, 4.480844, 3.414107], [2.330483, 2.15012, 3.748272], [8.898709, 6.797629, 4.995974], [2.391789, 8.576397, 14.811831], [0.815952, 6.39155, 14.253704], [2.40063, 4.288301, 13.513959], [0.83087, 9.235817, 12.757323], [2.414988, 7.083524, 12.078766], [0.836381, 4.962611, 11.37856], [2.420218, 2.839386, 10.634208], [0.841013, 7.780502, 9.967027], [2.420866, 5.644227, 9.231839], [0.838902, 3.5313, 8.511614], [2.43213, 1.373307, 7.862837], [0.875275, 6.323482, 7.138821], [2.412024, 4.226757, 6.288313], [0.830089, 2.057966, 5.81267], [7.154932, 3.642443, 15.530034], [3.932484, 8.1203, 16.849239], [5.476917, 5.698207, 17.215009], [3.835262, 3.568704, 18.123423], [5.446349, 8.471325, 18.931439], [3.859964, 6.336525, 19.422871], [5.429308, 4.251463, 20.153439], [3.850026, 5.87028, 0.467], [5.451267, 3.771075, 1.141093], [3.860618, 1.64672, 1.685197], [5.382363, 6.582953, 2.508558], [3.892131, 4.471197, 3.453073], [5.511215, 2.15439, 3.74831], [2.553084, 6.78888, 5.008184], [5.571745, 8.524428, 14.798138], [3.978687, 6.378556, 14.260381], [5.583772, 4.282743, 13.456291], [3.99603, 9.227352, 12.740363], [5.585084, 7.077108, 12.068057], [4.00048, 4.960734, 11.367515], [5.590554, 2.8365, 10.627393], [4.010324, 7.776445, 9.966621], [5.5916, 5.640377, 9.226184], [4.006098, 3.530155, 8.508794], [5.603105, 1.372029, 7.86045], [4.043517, 6.323382, 7.139875], [5.579661, 4.224241, 6.28397], [4.002337, 2.05042, 5.811194], [0.829263, 3.627489, 15.670765], [7.110652, 8.070833, 16.849835], [8.653543, 5.748258, 16.483267], [6.889389, 3.538776, 18.067611], [8.62026, 8.488947, 18.913519], [7.061521, 6.318166, 19.394944], [8.646267, 4.231193, 20.028738], [7.015249, 5.874008, 0.443122], [8.615149, 3.754535, 1.116926], [7.03555, 1.642991, 1.66476], [8.54451, 6.580371, 2.486717], [7.059258, 4.47859, 3.430047], [8.673592, 2.158962, 3.740122], [5.722715, 6.786387, 5.012175], [8.743623, 8.567946, 14.815523], [7.16436, 6.372325, 14.254052], [8.769357, 4.289305, 13.503928], [7.170665, 9.222023, 12.73157], [8.758513, 7.084635, 12.076302], [7.17627, 4.960773, 11.364149], [8.762719, 2.84015, 10.633044], [7.178352, 7.774343, 9.96354], [8.763171, 5.6455, 9.229925], [7.177469, 3.530337, 8.507181], [8.772016, 1.374435, 7.862988], [7.215198, 6.323604, 7.137214], [8.748945, 4.233111, 6.290078], [7.172964, 2.05239, 5.808381]]}}], "run_times": ["r²SCAN equation of state in the DFT code (1 atoms): 12 s on 16 vCPUs (Intel Xeon).", "vibrations with the learned potential PET-OMat (128 atoms): 84 s on 16 vCPUs (AMD EPYC).", "search for sites, and vibrations, with the learned potential PET-OMat, 4 runs (84 to 128 atoms): 154 to 216 s each on 16 vCPUs (AMD EPYC).", "r²SCAN relaxation, 9 runs (84 to 128 atoms): 60 to 1,940 s each on 16 vCPUs (AMD EPYC, Intel Xeon).", "search for the boundary's structure with the learned potential PET-OMat, 3 runs (84 to 108 atoms): 39 to 58 s each on 16 vCPUs (AMD EPYC, Intel Xeon).", "r²SCAN relaxation, 4 runs (96 to 97 atoms): 114 to 304 s each on 60 vCPUs (AMD EPYC)."]}